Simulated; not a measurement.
{"series": "XPS shifts: added H atoms in amorphous In–Ga oxide (In:Ga = 2:1)", "what_changes": "the site", "about": "These values are gathered from the members' own records, and the series may have further members that aren't given here. A pair of members is compared in the methods that have both. The methods disagree on it if two put it in opposite orders, each by more than any stated margin, and it's otherwise too close to tell if one is within that margin. Signs are counted likewise. A percentage is null where the mean size is within the margin. Agreement between methods doesn't show that they're right.", "quantities": [{"quantity": "the change from the perfect film in the mean initial-state shift of the O within 4 Å of the defect at charge −1, in eV", "methods_and_checks": ["Plane-wave PAW DFT in VASP 6.6.1, with the potentials In_d, Ga_d_GW, Zn, O and H, at 450 eV, in a periodic amorphous cell of about 72 metal atoms, made self-consistent at the one k-point (¼, ¼, ¼). Each run begins with a rough one in PBEsol, which in a charged cell gives a BRMIX warning, as it starts from neutral atoms. Every run is a single point at a structure that r²SCAN relaxed in our DFT code, in a cell that a learned potential had quenched. A defect's structure is a minimum from a search about one site. It needn't be the lowest there, nor its charge the stable one. The cell has one defect for about 100 O, and a uniform background cancels any charge. Its O are matched to the perfect film's by the least movement, which also names any vacant site, and a distance from the defect is from the nearest of that site and its H. r²SCAN and LAK are meta-GGAs, and HSE06 is a screened hybrid. A shift is a core electron's binding energy, as XPS sees it, less its element's mean in the perfect cell. An initial-state shift has no hole, and is that of the depth of r²SCAN's 1s level, for the metals too. A shift with the hole comes from the cost in total energy of taking an electron from one atom's O 1s, In 3d, Ga 2p or Zn 2p shell and out of the cell, while the valence electrons relax, without spin, and the atoms and the other core electrons are held. That cost less the 1s level's depth is set against its mean over eight O, or two atoms of that metal, drawn at random from the perfect cell, and the difference is added to the initial-state shift. A defect's cell is aligned with the perfect one on the levels of the half of the atoms that lie furthest from the defect. The atoms described are any hydroxyl's O, the nearest metal to any H on metal and, where electrons are trapped, the nearby metal or pair of metals whose spheres gain most s electrons in r²SCAN. Beside an H, those must also match the metals that hold the electrons in our DFT code. If that leaves no O or no metal, the most changed one is added, which is that within 4 Å whose 1s level the defect moves most, up or down. In, Ga and Zn count as bonded to O within 2.65, 2.35 and 2.5 Å, and to H within 2.45, 2.2 and 2.25, and H to O within 1.3. An initial-state shift can have the wrong sign beside a defect: in our first 450 or so defects, r²SCAN's hole added 0.4 to 1.0 eV at a hydroxyl, and took 0.3 to 1.0 eV from a metal with trapped electrons, 0.2 ± 0.1 from a hydride's metal and 0.1 ± 0.2 from an O beside a vacancy. Beside a charged defect that was alone, with no free carriers, the shifts would be roughly 0.2 eV higher for each positive charge and lower for each negative one, which can be 100% of them, and that isn't added. The few drawn atoms leave the zero of the shifts with a hole unsure by about 0.04 eV, or 8% of a shift of 0.5 eV. In five defects' cells, a cutoff of 600 eV or four k-points moved r²SCAN's shifts by at most 0.01 eV, or 2% of their mean size. Between gases, such shifts were within about 5% of those of PySCF with all electrons, though each metal had only two or three gases. No larger cell was tried, and no second code has repeated a film. Against hydroxyls' measured O 1s shifts in eight crystalline hydroxides and oxyhydroxides, r²SCAN's were 14% (0.16 eV) off on average, mostly too small, which passes our bar of 25%. LAK's and HSE06's were 12% off. In amorphous InGaZnO₄, ZnGa₂O₄ and ZnAl₂O₄, seven separations of O 1s from a metal's line, less the same in that metal's own oxide, were 92% (0.23 eV) off in r²SCAN, which misses that bar, though the sources themselves scatter by 0.1 to 0.3 eV. The shifts of metal–metal bonds in GaSe and InSe had the right sign and were 33% too small, but are too few for a test. No shift at a vacancy or a hydride was checked."], "members": [{"member": "cell 1, site 125", "note": "Its form is of a sort that usually isn't the lowest at this charge.", "r²SCAN": -0.01}, {"member": "cell 1, site 134", "note": "Its form leaves a lasting rearrangement of the film. Its form is of a sort that usually isn't the lowest at this charge.", "r²SCAN": -0.17}, {"member": "cell 1, site 159", "note": "Its form leaves a lasting rearrangement of the film. Its form is of a sort that usually isn't the lowest at this charge.", "r²SCAN": -0.25}, {"member": "cell 1, site 177", "note": "Its form leaves a lasting rearrangement of the film. Its form is of a sort that usually isn't the lowest at this charge.", "r²SCAN": -0.13}, {"member": "cell 2, site 101", "note": "Its form is of a sort that usually isn't the lowest at this charge.", "r²SCAN": -0.09}, {"member": "cell 2, site 104", "note": "Its form is of a sort that usually isn't the lowest at this charge.", "r²SCAN": -0.07}, {"member": "cell 2, site 110", "note": "Its form is of a sort that usually isn't the lowest at this charge.", "r²SCAN": -0.05}, {"member": "cell 2, site 149", "note": "Its form leaves a lasting rearrangement of the film. Its form is of a sort that usually isn't the lowest at this charge.", "r²SCAN": 0.06}, {"member": "cell 3, site 110", "note": "Its form is of a sort that usually isn't the lowest at this charge.", "r²SCAN": -0.07}, {"member": "cell 3, site 124", "note": "Its form is of a sort that usually isn't the lowest at this charge.", "r²SCAN": -0.06}, {"member": "cell 3, site 146", "note": "Its form leaves a lasting rearrangement of the film. Its form is of a sort that usually isn't the lowest at this charge.", "r²SCAN": -0.03}, {"member": "cell 3, site 81", "note": "Its form is of a sort that usually isn't the lowest at this charge.", "r²SCAN": -0.05}, {"member": "cell 4, site 168", "note": "Its form is of a sort that usually isn't the lowest at this charge.", "r²SCAN": -0.08}, {"member": "cell 4, site 80", "note": "Its form is of a sort that usually isn't the lowest at this charge.", "r²SCAN": -0.14}, {"member": "cell 4, site 85", "note": "Its form is of a sort that usually isn't the lowest at this charge. Its form relaxes to another structure in HSE06.", "r²SCAN": 0.06}, {"member": "cell 4, site 86", "note": "Its form is of a sort that usually isn't the lowest at this charge. Its form relaxes to another structure in HSE06.", "r²SCAN": -0.22}, {"member": "cell 5, site 123", "note": "Its form leaves a lasting rearrangement of the film. Its form is of a sort that usually isn't the lowest at this charge.", "r²SCAN": -0.03}, {"member": "cell 5, site 131", "note": "Its form leaves a lasting rearrangement of the film. Its form is of a sort that usually isn't the lowest at this charge.", "r²SCAN": 0.12}, {"member": "cell 5, site 160", "note": "Its form is of a sort that usually isn't the lowest at this charge.", "r²SCAN": -0.14}, {"member": "cell 5, site 170", "note": "Its form is of a sort that usually isn't the lowest at this charge.", "r²SCAN": -0.07}, {"member": "cell 6, site 115", "note": "Its form leaves a lasting rearrangement of the film. Its form is of a sort that usually isn't the lowest at this charge.", "r²SCAN": -0.06}, {"member": "cell 6, site 120", "note": "Its form leaves a lasting rearrangement of the film. Its form is of a sort that usually isn't the lowest at this charge.", "r²SCAN": -0.08}, {"member": "cell 6, site 137", "note": "Its form is of a sort that usually isn't the lowest at this charge.", "r²SCAN": 0.01}, {"member": "cell 6, site 78", "note": "Its form leaves a lasting rearrangement of the film. Its form is of a sort that usually isn't the lowest at this charge.", "r²SCAN": 0.07}, {"member": "cell 7, site 137", "note": "Its form leaves a lasting rearrangement of the film. Its form is of a sort that usually isn't the lowest at this charge.", "r²SCAN": -0.03}, {"member": "cell 7, site 147", "note": "Its form is of a sort that usually isn't the lowest at this charge.", "r²SCAN": -0.18}, {"member": "cell 7, site 161", "note": "Its form leaves a lasting rearrangement of the film. Its form is of a sort that usually isn't the lowest at this charge.", "r²SCAN": -0.16}, {"member": "cell 7, site 164", "note": "Its form is of a sort that usually isn't the lowest at this charge.", "r²SCAN": -0.2}, {"member": "cell 8, site 142", "note": "Its form leaves a lasting rearrangement of the film. Its form is of a sort that usually isn't the lowest at this charge.", "r²SCAN": -0.08}, {"member": "cell 8, site 146", "note": "Its form is of a sort that usually isn't the lowest at this charge.", "r²SCAN": -0.24}, {"member": "cell 8, site 176", "note": "Its form is of a sort that usually isn't the lowest at this charge.", "r²SCAN": -0.26}, {"member": "cell 8, site 99", "note": "Its form is of a sort that usually isn't the lowest at this charge.", "r²SCAN": -0.16}]}, {"quantity": "the change from the perfect film in the number of the cell's O with an initial-state shift of over +0.8 eV at charge −1", "methods_and_checks": ["Plane-wave PAW DFT in VASP 6.6.1, with the potentials In_d, Ga_d_GW, Zn, O and H, at 450 eV, in a periodic amorphous cell of about 72 metal atoms, made self-consistent at the one k-point (¼, ¼, ¼). Each run begins with a rough one in PBEsol, which in a charged cell gives a BRMIX warning, as it starts from neutral atoms. Every run is a single point at a structure that r²SCAN relaxed in our DFT code, in a cell that a learned potential had quenched. A defect's structure is a minimum from a search about one site. It needn't be the lowest there, nor its charge the stable one. The cell has one defect for about 100 O, and a uniform background cancels any charge. Its O are matched to the perfect film's by the least movement, which also names any vacant site, and a distance from the defect is from the nearest of that site and its H. r²SCAN and LAK are meta-GGAs, and HSE06 is a screened hybrid. A shift is a core electron's binding energy, as XPS sees it, less its element's mean in the perfect cell. An initial-state shift has no hole, and is that of the depth of r²SCAN's 1s level, for the metals too. A shift with the hole comes from the cost in total energy of taking an electron from one atom's O 1s, In 3d, Ga 2p or Zn 2p shell and out of the cell, while the valence electrons relax, without spin, and the atoms and the other core electrons are held. That cost less the 1s level's depth is set against its mean over eight O, or two atoms of that metal, drawn at random from the perfect cell, and the difference is added to the initial-state shift. A defect's cell is aligned with the perfect one on the levels of the half of the atoms that lie furthest from the defect. The atoms described are any hydroxyl's O, the nearest metal to any H on metal and, where electrons are trapped, the nearby metal or pair of metals whose spheres gain most s electrons in r²SCAN. Beside an H, those must also match the metals that hold the electrons in our DFT code. If that leaves no O or no metal, the most changed one is added, which is that within 4 Å whose 1s level the defect moves most, up or down. In, Ga and Zn count as bonded to O within 2.65, 2.35 and 2.5 Å, and to H within 2.45, 2.2 and 2.25, and H to O within 1.3. An initial-state shift can have the wrong sign beside a defect: in our first 450 or so defects, r²SCAN's hole added 0.4 to 1.0 eV at a hydroxyl, and took 0.3 to 1.0 eV from a metal with trapped electrons, 0.2 ± 0.1 from a hydride's metal and 0.1 ± 0.2 from an O beside a vacancy. Beside a charged defect that was alone, with no free carriers, the shifts would be roughly 0.2 eV higher for each positive charge and lower for each negative one, which can be 100% of them, and that isn't added. The few drawn atoms leave the zero of the shifts with a hole unsure by about 0.04 eV, or 8% of a shift of 0.5 eV. In five defects' cells, a cutoff of 600 eV or four k-points moved r²SCAN's shifts by at most 0.01 eV, or 2% of their mean size. Between gases, such shifts were within about 5% of those of PySCF with all electrons, though each metal had only two or three gases. No larger cell was tried, and no second code has repeated a film. Against hydroxyls' measured O 1s shifts in eight crystalline hydroxides and oxyhydroxides, r²SCAN's were 14% (0.16 eV) off on average, mostly too small, which passes our bar of 25%. LAK's and HSE06's were 12% off. In amorphous InGaZnO₄, ZnGa₂O₄ and ZnAl₂O₄, seven separations of O 1s from a metal's line, less the same in that metal's own oxide, were 92% (0.23 eV) off in r²SCAN, which misses that bar, though the sources themselves scatter by 0.1 to 0.3 eV. The shifts of metal–metal bonds in GaSe and InSe had the right sign and were 33% too small, but are too few for a test. No shift at a vacancy or a hydride was checked."], "members": [{"member": "cell 1, site 125", "note": "Its form is of a sort that usually isn't the lowest at this charge.", "r²SCAN": 0.0}, {"member": "cell 1, site 134", "note": "Its form leaves a lasting rearrangement of the film. Its form is of a sort that usually isn't the lowest at this charge.", "r²SCAN": -1.0}, {"member": "cell 1, site 159", "note": "Its form leaves a lasting rearrangement of the film. Its form is of a sort that usually isn't the lowest at this charge.", "r²SCAN": -1.0}, {"member": "cell 1, site 177", "note": "Its form leaves a lasting rearrangement of the film. Its form is of a sort that usually isn't the lowest at this charge.", "r²SCAN": -1.0}, {"member": "cell 2, site 101", "note": "Its form is of a sort that usually isn't the lowest at this charge.", "r²SCAN": 0.0}, {"member": "cell 2, site 104", "note": "Its form is of a sort that usually isn't the lowest at this charge.", "r²SCAN": 0.0}, {"member": "cell 2, site 110", "note": "Its form is of a sort that usually isn't the lowest at this charge.", "r²SCAN": 0.0}, {"member": "cell 2, site 149", "note": "Its form leaves a lasting rearrangement of the film. Its form is of a sort that usually isn't the lowest at this charge.", "r²SCAN": 0.0}, {"member": "cell 3, site 110", "note": "Its form is of a sort that usually isn't the lowest at this charge.", "r²SCAN": 0.0}, {"member": "cell 3, site 124", "note": "Its form is of a sort that usually isn't the lowest at this charge.", "r²SCAN": -2.0}, {"member": "cell 3, site 146", "note": "Its form leaves a lasting rearrangement of the film. Its form is of a sort that usually isn't the lowest at this charge.", "r²SCAN": -1.0}, {"member": "cell 3, site 81", "note": "Its form is of a sort that usually isn't the lowest at this charge.", "r²SCAN": -1.0}, {"member": "cell 4, site 168", "note": "Its form is of a sort that usually isn't the lowest at this charge.", "r²SCAN": 0.0}, {"member": "cell 4, site 80", "note": "Its form is of a sort that usually isn't the lowest at this charge.", "r²SCAN": 0.0}, {"member": "cell 4, site 85", "note": "Its form is of a sort that usually isn't the lowest at this charge. Its form relaxes to another structure in HSE06.", "r²SCAN": 0.0}, {"member": "cell 4, site 86", "note": "Its form is of a sort that usually isn't the lowest at this charge. Its form relaxes to another structure in HSE06.", "r²SCAN": 0.0}, {"member": "cell 5, site 123", "note": "Its form leaves a lasting rearrangement of the film. Its form is of a sort that usually isn't the lowest at this charge.", "r²SCAN": -2.0}, {"member": "cell 5, site 131", "note": "Its form leaves a lasting rearrangement of the film. Its form is of a sort that usually isn't the lowest at this charge.", "r²SCAN": -3.0}, {"member": "cell 5, site 160", "note": "Its form is of a sort that usually isn't the lowest at this charge.", "r²SCAN": -3.0}, {"member": "cell 5, site 170", "note": "Its form is of a sort that usually isn't the lowest at this charge.", "r²SCAN": -3.0}, {"member": "cell 6, site 115", "note": "Its form leaves a lasting rearrangement of the film. Its form is of a sort that usually isn't the lowest at this charge.", "r²SCAN": 2.0}, {"member": "cell 6, site 120", "note": "Its form leaves a lasting rearrangement of the film. Its form is of a sort that usually isn't the lowest at this charge.", "r²SCAN": 0.0}, {"member": "cell 6, site 137", "note": "Its form is of a sort that usually isn't the lowest at this charge.", "r²SCAN": 1.0}, {"member": "cell 6, site 78", "note": "Its form leaves a lasting rearrangement of the film. Its form is of a sort that usually isn't the lowest at this charge.", "r²SCAN": 0.0}, {"member": "cell 7, site 137", "note": "Its form leaves a lasting rearrangement of the film. Its form is of a sort that usually isn't the lowest at this charge.", "r²SCAN": 0.0}, {"member": "cell 7, site 147", "note": "Its form is of a sort that usually isn't the lowest at this charge.", "r²SCAN": -1.0}, {"member": "cell 7, site 161", "note": "Its form leaves a lasting rearrangement of the film. Its form is of a sort that usually isn't the lowest at this charge.", "r²SCAN": -2.0}, {"member": "cell 7, site 164", "note": "Its form is of a sort that usually isn't the lowest at this charge.", "r²SCAN": 0.0}, {"member": "cell 8, site 142", "note": "Its form leaves a lasting rearrangement of the film. Its form is of a sort that usually isn't the lowest at this charge.", "r²SCAN": 1.0}, {"member": "cell 8, site 146", "note": "Its form is of a sort that usually isn't the lowest at this charge.", "r²SCAN": 0.0}, {"member": "cell 8, site 176", "note": "Its form is of a sort that usually isn't the lowest at this charge.", "r²SCAN": -1.0}, {"member": "cell 8, site 99", "note": "Its form is of a sort that usually isn't the lowest at this charge.", "r²SCAN": -1.0}]}, {"quantity": "the change from the perfect film in the mean initial-state shift of the O other than a hydroxyl's within 4 Å of the defect at charge −1 (with two electrons trapped on metals), in eV", "methods_and_checks": ["Plane-wave PAW DFT in VASP 6.6.1, with the potentials In_d, Ga_d_GW, Zn, O and H, at 450 eV, in a periodic amorphous cell of about 72 metal atoms, made self-consistent at the one k-point (¼, ¼, ¼). Each run begins with a rough one in PBEsol, which in a charged cell gives a BRMIX warning, as it starts from neutral atoms. Every run is a single point at a structure that r²SCAN relaxed in our DFT code, in a cell that a learned potential had quenched. A defect's structure is a minimum from a search about one site. It needn't be the lowest there, nor its charge the stable one. The cell has one defect for about 100 O, and a uniform background cancels any charge. Its O are matched to the perfect film's by the least movement, which also names any vacant site, and a distance from the defect is from the nearest of that site and its H. r²SCAN and LAK are meta-GGAs, and HSE06 is a screened hybrid. A shift is a core electron's binding energy, as XPS sees it, less its element's mean in the perfect cell. An initial-state shift has no hole, and is that of the depth of r²SCAN's 1s level, for the metals too. A shift with the hole comes from the cost in total energy of taking an electron from one atom's O 1s, In 3d, Ga 2p or Zn 2p shell and out of the cell, while the valence electrons relax, without spin, and the atoms and the other core electrons are held. That cost less the 1s level's depth is set against its mean over eight O, or two atoms of that metal, drawn at random from the perfect cell, and the difference is added to the initial-state shift. A defect's cell is aligned with the perfect one on the levels of the half of the atoms that lie furthest from the defect. The atoms described are any hydroxyl's O, the nearest metal to any H on metal and, where electrons are trapped, the nearby metal or pair of metals whose spheres gain most s electrons in r²SCAN. Beside an H, those must also match the metals that hold the electrons in our DFT code. If that leaves no O or no metal, the most changed one is added, which is that within 4 Å whose 1s level the defect moves most, up or down. In, Ga and Zn count as bonded to O within 2.65, 2.35 and 2.5 Å, and to H within 2.45, 2.2 and 2.25, and H to O within 1.3. An initial-state shift can have the wrong sign beside a defect: in our first 450 or so defects, r²SCAN's hole added 0.4 to 1.0 eV at a hydroxyl, and took 0.3 to 1.0 eV from a metal with trapped electrons, 0.2 ± 0.1 from a hydride's metal and 0.1 ± 0.2 from an O beside a vacancy. Beside a charged defect that was alone, with no free carriers, the shifts would be roughly 0.2 eV higher for each positive charge and lower for each negative one, which can be 100% of them, and that isn't added. The few drawn atoms leave the zero of the shifts with a hole unsure by about 0.04 eV, or 8% of a shift of 0.5 eV. In five defects' cells, a cutoff of 600 eV or four k-points moved r²SCAN's shifts by at most 0.01 eV, or 2% of their mean size. Between gases, such shifts were within about 5% of those of PySCF with all electrons, though each metal had only two or three gases. No larger cell was tried, and no second code has repeated a film. Against hydroxyls' measured O 1s shifts in eight crystalline hydroxides and oxyhydroxides, r²SCAN's were 14% (0.16 eV) off on average, mostly too small, which passes our bar of 25%. LAK's and HSE06's were 12% off. In amorphous InGaZnO₄, ZnGa₂O₄ and ZnAl₂O₄, seven separations of O 1s from a metal's line, less the same in that metal's own oxide, were 92% (0.23 eV) off in r²SCAN, which misses that bar, though the sources themselves scatter by 0.1 to 0.3 eV. The shifts of metal–metal bonds in GaSe and InSe had the right sign and were 33% too small, but are too few for a test. No shift at a vacancy or a hydride was checked."], "members": [{"member": "cell 1, site 125", "note": "Its form is shallow in r²SCAN, and may ionise in a larger cell. Its form leaves a lasting rearrangement of the film. Its form is of a sort that in HSE06 is almost never as stable as charge +1, except in Ga-rich films with no In.", "r²SCAN": -0.02}, {"member": "cell 1, site 134", "note": "Its form is of a sort that in HSE06 is almost never as stable as charge +1, except in Ga-rich films with no In. Its form relaxes to another structure in HSE06.", "r²SCAN": -0.13}, {"member": "cell 1, site 159", "note": "Its form is shallow in r²SCAN, and may ionise in a larger cell. Its form is of a sort that in HSE06 is almost never as stable as charge +1, except in Ga-rich films with no In.", "r²SCAN": 0.08}, {"member": "cell 1, site 177", "note": "Its form is of a sort that in HSE06 is almost never as stable as charge +1, except in Ga-rich films with no In.", "r²SCAN": 0.1}, {"member": "cell 2, site 101", "note": "Its form is shallow in r²SCAN, and may ionise in a larger cell. Its form lies over another that a wider search found at its site. Its form is of a sort that in HSE06 is almost never as stable as charge +1, except in Ga-rich films with no In. Its form relaxes to another structure in HSE06.", "r²SCAN": -0.11}, {"member": "cell 2, site 104", "note": "Its form is of a sort that in HSE06 is almost never as stable as charge +1, except in Ga-rich films with no In.", "r²SCAN": 0.04}, {"member": "cell 2, site 110", "note": "Its form is shallow in r²SCAN, and may ionise in a larger cell. Its form leaves a lasting rearrangement of the film. Its form lies over another that a wider search found at its site. Its form is of a sort that in HSE06 is almost never as stable as charge +1, except in Ga-rich films with no In.", "r²SCAN": -0.03}, {"member": "cell 2, site 149", "note": "Its form is of a sort that in HSE06 is almost never as stable as charge +1, except in Ga-rich films with no In.", "r²SCAN": 0.17}, {"member": "cell 3, site 110", "note": "Its form is shallow in r²SCAN, and may ionise in a larger cell. Its form lies over another that a wider search found at its site. Its form is of a sort that in HSE06 is almost never as stable as charge +1, except in Ga-rich films with no In. Its form relaxes to another structure in HSE06.", "r²SCAN": -0.07}, {"member": "cell 3, site 124", "note": "Its form is shallow in r²SCAN, and may ionise in a larger cell. Its form leaves a lasting rearrangement of the film. Its form is of a sort that in HSE06 is almost never as stable as charge +1, except in Ga-rich films with no In.", "r²SCAN": -0.15}, {"member": "cell 3, site 146", "note": "Its form is shallow in r²SCAN, and may ionise in a larger cell. Its form is of a sort that in HSE06 is almost never as stable as charge +1, except in Ga-rich films with no In.", "r²SCAN": 0.03}, {"member": "cell 3, site 81", "note": "Its form leaves a lasting rearrangement of the film. Its form is of a sort that in HSE06 is almost never as stable as charge +1, except in Ga-rich films with no In.", "r²SCAN": -0.01}, {"member": "cell 4, site 168", "note": "Its form is shallow in r²SCAN, and may ionise in a larger cell. Its form leaves a lasting rearrangement of the film. Its form is of a sort that in HSE06 is almost never as stable as charge +1, except in Ga-rich films with no In.", "r²SCAN": -0.02}, {"member": "cell 4, site 80", "note": "Its form is shallow in r²SCAN, and may ionise in a larger cell. Its form is of a sort that in HSE06 is almost never as stable as charge +1, except in Ga-rich films with no In. Its form relaxes to another structure in HSE06.", "r²SCAN": -0.04}, {"member": "cell 4, site 85", "note": "Its form is shallow in r²SCAN, and may ionise in a larger cell. Its form is of a sort that in HSE06 is almost never as stable as charge +1, except in Ga-rich films with no In.", "r²SCAN": -0.13}, {"member": "cell 4, site 86", "note": "Its form is of a sort that in HSE06 is almost never as stable as charge +1, except in Ga-rich films with no In.", "r²SCAN": -0.24}, {"member": "cell 5, site 123", "note": "Its form is shallow in r²SCAN, and may ionise in a larger cell. Its form leaves a lasting rearrangement of the film. Its form is of a sort that in HSE06 is almost never as stable as charge +1, except in Ga-rich films with no In.", "r²SCAN": -0.02}, {"member": "cell 5, site 131", "note": "Its form leaves a lasting rearrangement of the film. Its form is of a sort that in HSE06 is almost never as stable as charge +1, except in Ga-rich films with no In.", "r²SCAN": 0.15}, {"member": "cell 5, site 160", "note": "Its form is shallow in r²SCAN, and may ionise in a larger cell. Its form is of a sort that in HSE06 is almost never as stable as charge +1, except in Ga-rich films with no In.", "r²SCAN": -0.38}, {"member": "cell 5, site 170", "note": "Its form is shallow in r²SCAN, and may ionise in a larger cell. Its form leaves a lasting rearrangement of the film. Its form is of a sort that in HSE06 is almost never as stable as charge +1, except in Ga-rich films with no In.", "r²SCAN": -0.2}, {"member": "cell 6, site 115", "note": "Its form is shallow in r²SCAN, and may ionise in a larger cell. Its form is of a sort that in HSE06 is almost never as stable as charge +1, except in Ga-rich films with no In.", "r²SCAN": 0.03}, {"member": "cell 6, site 120", "note": "Its form leaves a lasting rearrangement of the film. Its form lies over another that a wider search found at its site. Its form is of a sort that in HSE06 is almost never as stable as charge +1, except in Ga-rich films with no In.", "r²SCAN": -0.11}, {"member": "cell 6, site 120, from a search of the whole cell", "note": "Its form leaves a lasting rearrangement of the film. Its form is of a sort that in HSE06 is almost never as stable as charge +1, except in Ga-rich films with no In.", "r²SCAN": -0.05}, {"member": "cell 6, site 137", "note": "Its form leaves a lasting rearrangement of the film. Its form lies over another that a wider search found at its site. Its form is of a sort that in HSE06 is almost never as stable as charge +1, except in Ga-rich films with no In.", "r²SCAN": -0.04}, {"member": "cell 6, site 78", "note": "Its form leaves a lasting rearrangement of the film. Its form is of a sort that in HSE06 is almost never as stable as charge +1, except in Ga-rich films with no In.", "r²SCAN": 0.02}, {"member": "cell 7, site 137", "note": "Its form is of a sort that in HSE06 is almost never as stable as charge +1, except in Ga-rich films with no In.", "r²SCAN": -0.18}, {"member": "cell 7, site 147", "note": "Its form is shallow in r²SCAN, and may ionise in a larger cell. Its form is of a sort that in HSE06 is almost never as stable as charge +1, except in Ga-rich films with no In.", "r²SCAN": -0.18}, {"member": "cell 7, site 161", "note": "Its form is of a sort that in HSE06 is almost never as stable as charge +1, except in Ga-rich films with no In.", "r²SCAN": 0.02}, {"member": "cell 7, site 164", "note": "Its form leaves a lasting rearrangement of the film. Its form is of a sort that in HSE06 is almost never as stable as charge +1, except in Ga-rich films with no In.", "r²SCAN": -0.03}, {"member": "cell 8, site 142", "note": "Its form is shallow in r²SCAN, and may ionise in a larger cell. Its form leaves a lasting rearrangement of the film. Its form is of a sort that in HSE06 is almost never as stable as charge +1, except in Ga-rich films with no In.", "r²SCAN": 0.02}, {"member": "cell 8, site 146", "note": "Its form is shallow in r²SCAN, and may ionise in a larger cell. Its form is of a sort that in HSE06 is almost never as stable as charge +1, except in Ga-rich films with no In.", "r²SCAN": 0.03}, {"member": "cell 8, site 176", "note": "Its form leaves a lasting rearrangement of the film. Its form lies over another that a wider search found at its site. Its form is of a sort that in HSE06 is almost never as stable as charge +1, except in Ga-rich films with no In.", "r²SCAN": 0.01}, {"member": "cell 8, site 99", "note": "Its form is of a sort that in HSE06 is almost never as stable as charge +1, except in Ga-rich films with no In.", "r²SCAN": -0.11}]}, {"quantity": "the change from the perfect film in the number of the cell's O other than a hydroxyl's with an initial-state shift of over +0.8 eV at charge −1 (with two electrons trapped on metals)", "methods_and_checks": ["Plane-wave PAW DFT in VASP 6.6.1, with the potentials In_d, Ga_d_GW, Zn, O and H, at 450 eV, in a periodic amorphous cell of about 72 metal atoms, made self-consistent at the one k-point (¼, ¼, ¼). Each run begins with a rough one in PBEsol, which in a charged cell gives a BRMIX warning, as it starts from neutral atoms. Every run is a single point at a structure that r²SCAN relaxed in our DFT code, in a cell that a learned potential had quenched. A defect's structure is a minimum from a search about one site. It needn't be the lowest there, nor its charge the stable one. The cell has one defect for about 100 O, and a uniform background cancels any charge. Its O are matched to the perfect film's by the least movement, which also names any vacant site, and a distance from the defect is from the nearest of that site and its H. r²SCAN and LAK are meta-GGAs, and HSE06 is a screened hybrid. A shift is a core electron's binding energy, as XPS sees it, less its element's mean in the perfect cell. An initial-state shift has no hole, and is that of the depth of r²SCAN's 1s level, for the metals too. A shift with the hole comes from the cost in total energy of taking an electron from one atom's O 1s, In 3d, Ga 2p or Zn 2p shell and out of the cell, while the valence electrons relax, without spin, and the atoms and the other core electrons are held. That cost less the 1s level's depth is set against its mean over eight O, or two atoms of that metal, drawn at random from the perfect cell, and the difference is added to the initial-state shift. A defect's cell is aligned with the perfect one on the levels of the half of the atoms that lie furthest from the defect. The atoms described are any hydroxyl's O, the nearest metal to any H on metal and, where electrons are trapped, the nearby metal or pair of metals whose spheres gain most s electrons in r²SCAN. Beside an H, those must also match the metals that hold the electrons in our DFT code. If that leaves no O or no metal, the most changed one is added, which is that within 4 Å whose 1s level the defect moves most, up or down. In, Ga and Zn count as bonded to O within 2.65, 2.35 and 2.5 Å, and to H within 2.45, 2.2 and 2.25, and H to O within 1.3. An initial-state shift can have the wrong sign beside a defect: in our first 450 or so defects, r²SCAN's hole added 0.4 to 1.0 eV at a hydroxyl, and took 0.3 to 1.0 eV from a metal with trapped electrons, 0.2 ± 0.1 from a hydride's metal and 0.1 ± 0.2 from an O beside a vacancy. Beside a charged defect that was alone, with no free carriers, the shifts would be roughly 0.2 eV higher for each positive charge and lower for each negative one, which can be 100% of them, and that isn't added. The few drawn atoms leave the zero of the shifts with a hole unsure by about 0.04 eV, or 8% of a shift of 0.5 eV. In five defects' cells, a cutoff of 600 eV or four k-points moved r²SCAN's shifts by at most 0.01 eV, or 2% of their mean size. Between gases, such shifts were within about 5% of those of PySCF with all electrons, though each metal had only two or three gases. No larger cell was tried, and no second code has repeated a film. Against hydroxyls' measured O 1s shifts in eight crystalline hydroxides and oxyhydroxides, r²SCAN's were 14% (0.16 eV) off on average, mostly too small, which passes our bar of 25%. LAK's and HSE06's were 12% off. In amorphous InGaZnO₄, ZnGa₂O₄ and ZnAl₂O₄, seven separations of O 1s from a metal's line, less the same in that metal's own oxide, were 92% (0.23 eV) off in r²SCAN, which misses that bar, though the sources themselves scatter by 0.1 to 0.3 eV. The shifts of metal–metal bonds in GaSe and InSe had the right sign and were 33% too small, but are too few for a test. No shift at a vacancy or a hydride was checked."], "members": [{"member": "cell 1, site 125", "note": "Its form is shallow in r²SCAN, and may ionise in a larger cell. Its form leaves a lasting rearrangement of the film. Its form is of a sort that in HSE06 is almost never as stable as charge +1, except in Ga-rich films with no In.", "r²SCAN": -1.0}, {"member": "cell 1, site 134", "note": "Its form is of a sort that in HSE06 is almost never as stable as charge +1, except in Ga-rich films with no In. Its form relaxes to another structure in HSE06.", "r²SCAN": 1.0}, {"member": "cell 1, site 159", "note": "Its form is shallow in r²SCAN, and may ionise in a larger cell. Its form is of a sort that in HSE06 is almost never as stable as charge +1, except in Ga-rich films with no In.", "r²SCAN": 0.0}, {"member": "cell 1, site 177", "note": "Its form is of a sort that in HSE06 is almost never as stable as charge +1, except in Ga-rich films with no In.", "r²SCAN": 0.0}, {"member": "cell 2, site 101", "note": "Its form is shallow in r²SCAN, and may ionise in a larger cell. Its form lies over another that a wider search found at its site. Its form is of a sort that in HSE06 is almost never as stable as charge +1, except in Ga-rich films with no In. Its form relaxes to another structure in HSE06.", "r²SCAN": 0.0}, {"member": "cell 2, site 104", "note": "Its form is of a sort that in HSE06 is almost never as stable as charge +1, except in Ga-rich films with no In.", "r²SCAN": 0.0}, {"member": "cell 2, site 110", "note": "Its form is shallow in r²SCAN, and may ionise in a larger cell. Its form leaves a lasting rearrangement of the film. Its form lies over another that a wider search found at its site. Its form is of a sort that in HSE06 is almost never as stable as charge +1, except in Ga-rich films with no In.", "r²SCAN": 1.0}, {"member": "cell 2, site 149", "note": "Its form is of a sort that in HSE06 is almost never as stable as charge +1, except in Ga-rich films with no In.", "r²SCAN": 2.0}, {"member": "cell 3, site 110", "note": "Its form is shallow in r²SCAN, and may ionise in a larger cell. Its form lies over another that a wider search found at its site. Its form is of a sort that in HSE06 is almost never as stable as charge +1, except in Ga-rich films with no In. Its form relaxes to another structure in HSE06.", "r²SCAN": 0.0}, {"member": "cell 3, site 124", "note": "Its form is shallow in r²SCAN, and may ionise in a larger cell. Its form leaves a lasting rearrangement of the film. Its form is of a sort that in HSE06 is almost never as stable as charge +1, except in Ga-rich films with no In.", "r²SCAN": -3.0}, {"member": "cell 3, site 146", "note": "Its form is shallow in r²SCAN, and may ionise in a larger cell. Its form is of a sort that in HSE06 is almost never as stable as charge +1, except in Ga-rich films with no In.", "r²SCAN": -2.0}, {"member": "cell 3, site 81", "note": "Its form leaves a lasting rearrangement of the film. Its form is of a sort that in HSE06 is almost never as stable as charge +1, except in Ga-rich films with no In.", "r²SCAN": -1.0}, {"member": "cell 4, site 168", "note": "Its form is shallow in r²SCAN, and may ionise in a larger cell. Its form leaves a lasting rearrangement of the film. Its form is of a sort that in HSE06 is almost never as stable as charge +1, except in Ga-rich films with no In.", "r²SCAN": 0.0}, {"member": "cell 4, site 80", "note": "Its form is shallow in r²SCAN, and may ionise in a larger cell. Its form is of a sort that in HSE06 is almost never as stable as charge +1, except in Ga-rich films with no In. Its form relaxes to another structure in HSE06.", "r²SCAN": 0.0}, {"member": "cell 4, site 85", "note": "Its form is shallow in r²SCAN, and may ionise in a larger cell. Its form is of a sort that in HSE06 is almost never as stable as charge +1, except in Ga-rich films with no In.", "r²SCAN": 0.0}, {"member": "cell 4, site 86", "note": "Its form is of a sort that in HSE06 is almost never as stable as charge +1, except in Ga-rich films with no In.", "r²SCAN": 0.0}, {"member": "cell 5, site 123", "note": "Its form is shallow in r²SCAN, and may ionise in a larger cell. Its form leaves a lasting rearrangement of the film. Its form is of a sort that in HSE06 is almost never as stable as charge +1, except in Ga-rich films with no In.", "r²SCAN": -1.0}, {"member": "cell 5, site 131", "note": "Its form leaves a lasting rearrangement of the film. Its form is of a sort that in HSE06 is almost never as stable as charge +1, except in Ga-rich films with no In.", "r²SCAN": -3.0}, {"member": "cell 5, site 160", "note": "Its form is shallow in r²SCAN, and may ionise in a larger cell. Its form is of a sort that in HSE06 is almost never as stable as charge +1, except in Ga-rich films with no In.", "r²SCAN": -1.0}, {"member": "cell 5, site 170", "note": "Its form is shallow in r²SCAN, and may ionise in a larger cell. Its form leaves a lasting rearrangement of the film. Its form is of a sort that in HSE06 is almost never as stable as charge +1, except in Ga-rich films with no In.", "r²SCAN": -5.0}, {"member": "cell 6, site 115", "note": "Its form is shallow in r²SCAN, and may ionise in a larger cell. Its form is of a sort that in HSE06 is almost never as stable as charge +1, except in Ga-rich films with no In.", "r²SCAN": 0.0}, {"member": "cell 6, site 120", "note": "Its form leaves a lasting rearrangement of the film. Its form lies over another that a wider search found at its site. Its form is of a sort that in HSE06 is almost never as stable as charge +1, except in Ga-rich films with no In.", "r²SCAN": 0.0}, {"member": "cell 6, site 120, from a search of the whole cell", "note": "Its form leaves a lasting rearrangement of the film. Its form is of a sort that in HSE06 is almost never as stable as charge +1, except in Ga-rich films with no In.", "r²SCAN": 0.0}, {"member": "cell 6, site 137", "note": "Its form leaves a lasting rearrangement of the film. Its form lies over another that a wider search found at its site. Its form is of a sort that in HSE06 is almost never as stable as charge +1, except in Ga-rich films with no In.", "r²SCAN": 1.0}, {"member": "cell 6, site 78", "note": "Its form leaves a lasting rearrangement of the film. Its form is of a sort that in HSE06 is almost never as stable as charge +1, except in Ga-rich films with no In.", "r²SCAN": 1.0}, {"member": "cell 7, site 137", "note": "Its form is of a sort that in HSE06 is almost never as stable as charge +1, except in Ga-rich films with no In.", "r²SCAN": -1.0}, {"member": "cell 7, site 147", "note": "Its form is shallow in r²SCAN, and may ionise in a larger cell. Its form is of a sort that in HSE06 is almost never as stable as charge +1, except in Ga-rich films with no In.", "r²SCAN": -2.0}, {"member": "cell 7, site 161", "note": "Its form is of a sort that in HSE06 is almost never as stable as charge +1, except in Ga-rich films with no In.", "r²SCAN": 0.0}, {"member": "cell 7, site 164", "note": "Its form leaves a lasting rearrangement of the film. Its form is of a sort that in HSE06 is almost never as stable as charge +1, except in Ga-rich films with no In.", "r²SCAN": 0.0}, {"member": "cell 8, site 142", "note": "Its form is shallow in r²SCAN, and may ionise in a larger cell. Its form leaves a lasting rearrangement of the film. Its form is of a sort that in HSE06 is almost never as stable as charge +1, except in Ga-rich films with no In.", "r²SCAN": -1.0}, {"member": "cell 8, site 146", "note": "Its form is shallow in r²SCAN, and may ionise in a larger cell. Its form is of a sort that in HSE06 is almost never as stable as charge +1, except in Ga-rich films with no In.", "r²SCAN": -1.0}, {"member": "cell 8, site 176", "note": "Its form leaves a lasting rearrangement of the film. Its form lies over another that a wider search found at its site. Its form is of a sort that in HSE06 is almost never as stable as charge +1, except in Ga-rich films with no In.", "r²SCAN": -1.0}, {"member": "cell 8, site 99", "note": "Its form is of a sort that in HSE06 is almost never as stable as charge +1, except in Ga-rich films with no In.", "r²SCAN": -1.0}]}, {"quantity": "the change from the perfect film in the mean initial-state shift of the O other than a hydroxyl's within 4 Å of the defect at charge +1, in eV", "methods_and_checks": ["Plane-wave PAW DFT in VASP 6.6.1, with the potentials In_d, Ga_d_GW, Zn, O and H, at 450 eV, in a periodic amorphous cell of about 72 metal atoms, made self-consistent at the one k-point (¼, ¼, ¼). Each run begins with a rough one in PBEsol, which in a charged cell gives a BRMIX warning, as it starts from neutral atoms. Every run is a single point at a structure that r²SCAN relaxed in our DFT code, in a cell that a learned potential had quenched. A defect's structure is a minimum from a search about one site. It needn't be the lowest there, nor its charge the stable one. The cell has one defect for about 100 O, and a uniform background cancels any charge. Its O are matched to the perfect film's by the least movement, which also names any vacant site, and a distance from the defect is from the nearest of that site and its H. r²SCAN and LAK are meta-GGAs, and HSE06 is a screened hybrid. A shift is a core electron's binding energy, as XPS sees it, less its element's mean in the perfect cell. An initial-state shift has no hole, and is that of the depth of r²SCAN's 1s level, for the metals too. A shift with the hole comes from the cost in total energy of taking an electron from one atom's O 1s, In 3d, Ga 2p or Zn 2p shell and out of the cell, while the valence electrons relax, without spin, and the atoms and the other core electrons are held. That cost less the 1s level's depth is set against its mean over eight O, or two atoms of that metal, drawn at random from the perfect cell, and the difference is added to the initial-state shift. A defect's cell is aligned with the perfect one on the levels of the half of the atoms that lie furthest from the defect. The atoms described are any hydroxyl's O, the nearest metal to any H on metal and, where electrons are trapped, the nearby metal or pair of metals whose spheres gain most s electrons in r²SCAN. Beside an H, those must also match the metals that hold the electrons in our DFT code. If that leaves no O or no metal, the most changed one is added, which is that within 4 Å whose 1s level the defect moves most, up or down. In, Ga and Zn count as bonded to O within 2.65, 2.35 and 2.5 Å, and to H within 2.45, 2.2 and 2.25, and H to O within 1.3. An initial-state shift can have the wrong sign beside a defect: in our first 450 or so defects, r²SCAN's hole added 0.4 to 1.0 eV at a hydroxyl, and took 0.3 to 1.0 eV from a metal with trapped electrons, 0.2 ± 0.1 from a hydride's metal and 0.1 ± 0.2 from an O beside a vacancy. Beside a charged defect that was alone, with no free carriers, the shifts would be roughly 0.2 eV higher for each positive charge and lower for each negative one, which can be 100% of them, and that isn't added. The few drawn atoms leave the zero of the shifts with a hole unsure by about 0.04 eV, or 8% of a shift of 0.5 eV. In five defects' cells, a cutoff of 600 eV or four k-points moved r²SCAN's shifts by at most 0.01 eV, or 2% of their mean size. Between gases, such shifts were within about 5% of those of PySCF with all electrons, though each metal had only two or three gases. No larger cell was tried, and no second code has repeated a film. Against hydroxyls' measured O 1s shifts in eight crystalline hydroxides and oxyhydroxides, r²SCAN's were 14% (0.16 eV) off on average, mostly too small, which passes our bar of 25%. LAK's and HSE06's were 12% off. In amorphous InGaZnO₄, ZnGa₂O₄ and ZnAl₂O₄, seven separations of O 1s from a metal's line, less the same in that metal's own oxide, were 92% (0.23 eV) off in r²SCAN, which misses that bar, though the sources themselves scatter by 0.1 to 0.3 eV. The shifts of metal–metal bonds in GaSe and InSe had the right sign and were 33% too small, but are too few for a test. No shift at a vacancy or a hydride was checked."], "members": [{"member": "cell 1, site 125", "r²SCAN": 0.08}, {"member": "cell 1, site 134", "note": "Its form leaves a lasting rearrangement of the film. Its form lies over another that a wider search found at its site.", "r²SCAN": 0.05}, {"member": "cell 1, site 159", "note": "Its form leaves a lasting rearrangement of the film.", "r²SCAN": -0.03}, {"member": "cell 1, site 177", "r²SCAN": 0.04}, {"member": "cell 2, site 101", "r²SCAN": 0.07}, {"member": "cell 2, site 104", "r²SCAN": -0.04}, {"member": "cell 2, site 110", "r²SCAN": 0.15}, {"member": "cell 2, site 149", "r²SCAN": 0.15}, {"member": "cell 3, site 110", "r²SCAN": 0.02}, {"member": "cell 3, site 124", "r²SCAN": 0.16}, {"member": "cell 3, site 146", "r²SCAN": 0.15}, {"member": "cell 3, site 81", "r²SCAN": -0.01}, {"member": "cell 4, site 168", "r²SCAN": 0.22}, {"member": "cell 4, site 80", "r²SCAN": 0.05}, {"member": "cell 4, site 85", "r²SCAN": 0.15}, {"member": "cell 4, site 86", "r²SCAN": 0.15}, {"member": "cell 5, site 123", "r²SCAN": 0.06}, {"member": "cell 5, site 131", "r²SCAN": 0.13}, {"member": "cell 5, site 160", "r²SCAN": 0.16}, {"member": "cell 5, site 170", "note": "Its form lies over another that a wider search found at its site.", "r²SCAN": 0.1}, {"member": "cell 5, site 170, from a later search", "note": "Its form leaves a lasting rearrangement of the film.", "r²SCAN": 0.02}, {"member": "cell 6, site 115", "r²SCAN": 0.14}, {"member": "cell 6, site 120", "r²SCAN": 0.13}, {"member": "cell 6, site 137", "r²SCAN": 0.1}, {"member": "cell 6, site 78", "r²SCAN": 0.12}, {"member": "cell 7, site 137", "r²SCAN": 0.07}, {"member": "cell 7, site 147", "r²SCAN": 0.17}, {"member": "cell 7, site 161", "r²SCAN": -0.1}, {"member": "cell 7, site 164", "r²SCAN": 0.07}, {"member": "cell 8, site 142", "r²SCAN": 0.06}, {"member": "cell 8, site 146", "r²SCAN": -0.03}, {"member": "cell 8, site 176", "r²SCAN": 0.12}, {"member": "cell 8, site 99", "note": "Its form leaves a lasting rearrangement of the film.", "r²SCAN": 0.02}]}, {"quantity": "the change from the perfect film in the number of the cell's O other than a hydroxyl's with an initial-state shift of over +0.8 eV at charge +1", "methods_and_checks": ["Plane-wave PAW DFT in VASP 6.6.1, with the potentials In_d, Ga_d_GW, Zn, O and H, at 450 eV, in a periodic amorphous cell of about 72 metal atoms, made self-consistent at the one k-point (¼, ¼, ¼). Each run begins with a rough one in PBEsol, which in a charged cell gives a BRMIX warning, as it starts from neutral atoms. Every run is a single point at a structure that r²SCAN relaxed in our DFT code, in a cell that a learned potential had quenched. A defect's structure is a minimum from a search about one site. It needn't be the lowest there, nor its charge the stable one. The cell has one defect for about 100 O, and a uniform background cancels any charge. Its O are matched to the perfect film's by the least movement, which also names any vacant site, and a distance from the defect is from the nearest of that site and its H. r²SCAN and LAK are meta-GGAs, and HSE06 is a screened hybrid. A shift is a core electron's binding energy, as XPS sees it, less its element's mean in the perfect cell. An initial-state shift has no hole, and is that of the depth of r²SCAN's 1s level, for the metals too. A shift with the hole comes from the cost in total energy of taking an electron from one atom's O 1s, In 3d, Ga 2p or Zn 2p shell and out of the cell, while the valence electrons relax, without spin, and the atoms and the other core electrons are held. That cost less the 1s level's depth is set against its mean over eight O, or two atoms of that metal, drawn at random from the perfect cell, and the difference is added to the initial-state shift. A defect's cell is aligned with the perfect one on the levels of the half of the atoms that lie furthest from the defect. The atoms described are any hydroxyl's O, the nearest metal to any H on metal and, where electrons are trapped, the nearby metal or pair of metals whose spheres gain most s electrons in r²SCAN. Beside an H, those must also match the metals that hold the electrons in our DFT code. If that leaves no O or no metal, the most changed one is added, which is that within 4 Å whose 1s level the defect moves most, up or down. In, Ga and Zn count as bonded to O within 2.65, 2.35 and 2.5 Å, and to H within 2.45, 2.2 and 2.25, and H to O within 1.3. An initial-state shift can have the wrong sign beside a defect: in our first 450 or so defects, r²SCAN's hole added 0.4 to 1.0 eV at a hydroxyl, and took 0.3 to 1.0 eV from a metal with trapped electrons, 0.2 ± 0.1 from a hydride's metal and 0.1 ± 0.2 from an O beside a vacancy. Beside a charged defect that was alone, with no free carriers, the shifts would be roughly 0.2 eV higher for each positive charge and lower for each negative one, which can be 100% of them, and that isn't added. The few drawn atoms leave the zero of the shifts with a hole unsure by about 0.04 eV, or 8% of a shift of 0.5 eV. In five defects' cells, a cutoff of 600 eV or four k-points moved r²SCAN's shifts by at most 0.01 eV, or 2% of their mean size. Between gases, such shifts were within about 5% of those of PySCF with all electrons, though each metal had only two or three gases. No larger cell was tried, and no second code has repeated a film. Against hydroxyls' measured O 1s shifts in eight crystalline hydroxides and oxyhydroxides, r²SCAN's were 14% (0.16 eV) off on average, mostly too small, which passes our bar of 25%. LAK's and HSE06's were 12% off. In amorphous InGaZnO₄, ZnGa₂O₄ and ZnAl₂O₄, seven separations of O 1s from a metal's line, less the same in that metal's own oxide, were 92% (0.23 eV) off in r²SCAN, which misses that bar, though the sources themselves scatter by 0.1 to 0.3 eV. The shifts of metal–metal bonds in GaSe and InSe had the right sign and were 33% too small, but are too few for a test. No shift at a vacancy or a hydride was checked."], "members": [{"member": "cell 1, site 125", "r²SCAN": 0.0}, {"member": "cell 1, site 134", "note": "Its form leaves a lasting rearrangement of the film. Its form lies over another that a wider search found at its site.", "r²SCAN": -1.0}, {"member": "cell 1, site 159", "note": "Its form leaves a lasting rearrangement of the film.", "r²SCAN": -1.0}, {"member": "cell 1, site 177", "r²SCAN": 1.0}, {"member": "cell 2, site 101", "r²SCAN": 1.0}, {"member": "cell 2, site 104", "r²SCAN": 0.0}, {"member": "cell 2, site 110", "r²SCAN": 2.0}, {"member": "cell 2, site 149", "r²SCAN": 1.0}, {"member": "cell 3, site 110", "r²SCAN": 1.0}, {"member": "cell 3, site 124", "r²SCAN": 0.0}, {"member": "cell 3, site 146", "r²SCAN": 0.0}, {"member": "cell 3, site 81", "r²SCAN": -1.0}, {"member": "cell 4, site 168", "r²SCAN": 0.0}, {"member": "cell 4, site 80", "r²SCAN": 0.0}, {"member": "cell 4, site 85", "r²SCAN": 0.0}, {"member": "cell 4, site 86", "r²SCAN": 0.0}, {"member": "cell 5, site 123", "r²SCAN": 0.0}, {"member": "cell 5, site 131", "r²SCAN": -1.0}, {"member": "cell 5, site 160", "r²SCAN": 0.0}, {"member": "cell 5, site 170", "note": "Its form lies over another that a wider search found at its site.", "r²SCAN": 0.0}, {"member": "cell 5, site 170, from a later search", "note": "Its form leaves a lasting rearrangement of the film.", "r²SCAN": -1.0}, {"member": "cell 6, site 115", "r²SCAN": 1.0}, {"member": "cell 6, site 120", "r²SCAN": 0.0}, {"member": "cell 6, site 137", "r²SCAN": 0.0}, {"member": "cell 6, site 78", "r²SCAN": 1.0}, {"member": "cell 7, site 137", "r²SCAN": 0.0}, {"member": "cell 7, site 147", "r²SCAN": 0.0}, {"member": "cell 7, site 161", "r²SCAN": -1.0}, {"member": "cell 7, site 164", "r²SCAN": 0.0}, {"member": "cell 8, site 142", "r²SCAN": 0.0}, {"member": "cell 8, site 146", "r²SCAN": 0.0}, {"member": "cell 8, site 176", "r²SCAN": 2.0}, {"member": "cell 8, site 99", "note": "Its form leaves a lasting rearrangement of the film.", "r²SCAN": 0.0}]}, {"quantity": "the Ga 2p shift of the most changed metal within 4 Å at charge +1, with the hole, in eV", "methods_and_checks": ["Plane-wave PAW DFT in VASP 6.6.1, with the potentials In_d, Ga_d_GW, Zn, O and H, at 450 eV, in a periodic amorphous cell of about 72 metal atoms, made self-consistent at the one k-point (¼, ¼, ¼). Each run begins with a rough one in PBEsol, which in a charged cell gives a BRMIX warning, as it starts from neutral atoms. Every run is a single point at a structure that r²SCAN relaxed in our DFT code, in a cell that a learned potential had quenched. A defect's structure is a minimum from a search about one site. It needn't be the lowest there, nor its charge the stable one. The cell has one defect for about 100 O, and a uniform background cancels any charge. Its O are matched to the perfect film's by the least movement, which also names any vacant site, and a distance from the defect is from the nearest of that site and its H. r²SCAN and LAK are meta-GGAs, and HSE06 is a screened hybrid. A shift is a core electron's binding energy, as XPS sees it, less its element's mean in the perfect cell. An initial-state shift has no hole, and is that of the depth of r²SCAN's 1s level, for the metals too. A shift with the hole comes from the cost in total energy of taking an electron from one atom's O 1s, In 3d, Ga 2p or Zn 2p shell and out of the cell, while the valence electrons relax, without spin, and the atoms and the other core electrons are held. That cost less the 1s level's depth is set against its mean over eight O, or two atoms of that metal, drawn at random from the perfect cell, and the difference is added to the initial-state shift. A defect's cell is aligned with the perfect one on the levels of the half of the atoms that lie furthest from the defect. The atoms described are any hydroxyl's O, the nearest metal to any H on metal and, where electrons are trapped, the nearby metal or pair of metals whose spheres gain most s electrons in r²SCAN. Beside an H, those must also match the metals that hold the electrons in our DFT code. If that leaves no O or no metal, the most changed one is added, which is that within 4 Å whose 1s level the defect moves most, up or down. In, Ga and Zn count as bonded to O within 2.65, 2.35 and 2.5 Å, and to H within 2.45, 2.2 and 2.25, and H to O within 1.3. An initial-state shift can have the wrong sign beside a defect: in our first 450 or so defects, r²SCAN's hole added 0.4 to 1.0 eV at a hydroxyl, and took 0.3 to 1.0 eV from a metal with trapped electrons, 0.2 ± 0.1 from a hydride's metal and 0.1 ± 0.2 from an O beside a vacancy. Beside a charged defect that was alone, with no free carriers, the shifts would be roughly 0.2 eV higher for each positive charge and lower for each negative one, which can be 100% of them, and that isn't added. The few drawn atoms leave the zero of the shifts with a hole unsure by about 0.04 eV, or 8% of a shift of 0.5 eV. In five defects' cells, a cutoff of 600 eV or four k-points moved r²SCAN's shifts by at most 0.01 eV, or 2% of their mean size. Between gases, such shifts were within about 5% of those of PySCF with all electrons, though each metal had only two or three gases. No larger cell was tried, and no second code has repeated a film. Against hydroxyls' measured O 1s shifts in eight crystalline hydroxides and oxyhydroxides, r²SCAN's were 14% (0.16 eV) off on average, mostly too small, which passes our bar of 25%. LAK's and HSE06's were 12% off. In amorphous InGaZnO₄, ZnGa₂O₄ and ZnAl₂O₄, seven separations of O 1s from a metal's line, less the same in that metal's own oxide, were 92% (0.23 eV) off in r²SCAN, which misses that bar, though the sources themselves scatter by 0.1 to 0.3 eV. The shifts of metal–metal bonds in GaSe and InSe had the right sign and were 33% too small, but are too few for a test. No shift at a vacancy or a hydride was checked."], "members": [{"member": "cell 1, site 125, Ga 54 (4 O)", "r²SCAN": 0.13, "LAK": 0.11, "HSE06": 0.13}, {"member": "cell 2, site 104, Ga 53 (6 O)", "r²SCAN": 0.26, "LAK": 0.32, "HSE06": 0.28}, {"member": "cell 3, site 110, Ga 56 (4 O)", "r²SCAN": 0.35, "LAK": 0.31, "HSE06": 0.38}, {"member": "cell 3, site 146, Ga 64 (6 O)", "r²SCAN": 0.17, "LAK": 0.2, "HSE06": 0.19}, {"member": "cell 4, site 80, Ga 51 (6 O)", "r²SCAN": 0.19, "LAK": 0.21, "HSE06": 0.17}, {"member": "cell 5, site 123, Ga 67 (4 O)", "r²SCAN": 0.12, "LAK": 0.12, "HSE06": 0.12}, {"member": "cell 5, site 160, Ga 64 (5 O)", "r²SCAN": 0.23, "LAK": 0.24, "HSE06": 0.22}, {"member": "cell 5, site 170, Ga 70 (4 O)", "note": "Its form lies over another that a wider search found at its site.", "r²SCAN": 0.27, "LAK": 0.29, "HSE06": 0.27}, {"member": "cell 5, site 170, from a later search, Ga 70 (4 O)", "note": "Its form leaves a lasting rearrangement of the film.", "r²SCAN": 0.07, "LAK": 0.06, "HSE06": 0.05}, {"member": "cell 6, site 115, Ga 57 (5 O)", "r²SCAN": 0.32, "LAK": 0.35, "HSE06": 0.32}, {"member": "cell 6, site 78, Ga 65 (4 O)", "r²SCAN": 0.2, "LAK": 0.22, "HSE06": 0.19}, {"member": "cell 7, site 137, Ga 68 (4 O)", "r²SCAN": -0.3, "LAK": -0.32, "HSE06": -0.32}, {"member": "cell 7, site 161, Ga 63 (5 O)", "r²SCAN": 0.1, "LAK": 0.14, "HSE06": 0.11}, {"member": "cell 7, site 164, Ga 54 (5 O)", "r²SCAN": 0.04, "LAK": 0.07, "HSE06": 0.05}], "agreement": {"margin": 0.05, "all methods": {"on_each_member's_sign": {"agree": 12, "disagree": 0, "too_close_to_tell": 2}, "on_each_pair's_order": {"agree": 64, "disagree": 0, "too_close_to_tell": 27}}, "LAK against r²SCAN": {"on_each_member's_sign": {"agree": 13, "disagree": 0, "too_close_to_tell": 1}, "on_each_pair's_order": {"agree": 66, "disagree": 0, "too_close_to_tell": 25}, "mean_difference": 0.0121, "mean_absolute_difference_as_percent_of_the_mean_size": 12.7, "mean_absolute_difference_in_changes_between_members_as_percent_of_their_mean_size": 18.8}, "HSE06 against r²SCAN": {"on_each_member's_sign": {"agree": 12, "disagree": 0, "too_close_to_tell": 2}, "on_each_pair's_order": {"agree": 69, "disagree": 0, "too_close_to_tell": 22}, "mean_difference": 0.000714, "mean_absolute_difference_as_percent_of_the_mean_size": 6.2, "mean_absolute_difference_in_changes_between_members_as_percent_of_their_mean_size": 11.1}}}, {"quantity": "the Ga 2p shift of the nearest metal to an H on metal at charge −1, with the hole, in eV", "methods_and_checks": ["Plane-wave PAW DFT in VASP 6.6.1, with the potentials In_d, Ga_d_GW, Zn, O and H, at 450 eV, in a periodic amorphous cell of about 72 metal atoms, made self-consistent at the one k-point (¼, ¼, ¼). Each run begins with a rough one in PBEsol, which in a charged cell gives a BRMIX warning, as it starts from neutral atoms. Every run is a single point at a structure that r²SCAN relaxed in our DFT code, in a cell that a learned potential had quenched. A defect's structure is a minimum from a search about one site. It needn't be the lowest there, nor its charge the stable one. The cell has one defect for about 100 O, and a uniform background cancels any charge. Its O are matched to the perfect film's by the least movement, which also names any vacant site, and a distance from the defect is from the nearest of that site and its H. r²SCAN and LAK are meta-GGAs, and HSE06 is a screened hybrid. A shift is a core electron's binding energy, as XPS sees it, less its element's mean in the perfect cell. An initial-state shift has no hole, and is that of the depth of r²SCAN's 1s level, for the metals too. A shift with the hole comes from the cost in total energy of taking an electron from one atom's O 1s, In 3d, Ga 2p or Zn 2p shell and out of the cell, while the valence electrons relax, without spin, and the atoms and the other core electrons are held. That cost less the 1s level's depth is set against its mean over eight O, or two atoms of that metal, drawn at random from the perfect cell, and the difference is added to the initial-state shift. A defect's cell is aligned with the perfect one on the levels of the half of the atoms that lie furthest from the defect. The atoms described are any hydroxyl's O, the nearest metal to any H on metal and, where electrons are trapped, the nearby metal or pair of metals whose spheres gain most s electrons in r²SCAN. Beside an H, those must also match the metals that hold the electrons in our DFT code. If that leaves no O or no metal, the most changed one is added, which is that within 4 Å whose 1s level the defect moves most, up or down. In, Ga and Zn count as bonded to O within 2.65, 2.35 and 2.5 Å, and to H within 2.45, 2.2 and 2.25, and H to O within 1.3. An initial-state shift can have the wrong sign beside a defect: in our first 450 or so defects, r²SCAN's hole added 0.4 to 1.0 eV at a hydroxyl, and took 0.3 to 1.0 eV from a metal with trapped electrons, 0.2 ± 0.1 from a hydride's metal and 0.1 ± 0.2 from an O beside a vacancy. Beside a charged defect that was alone, with no free carriers, the shifts would be roughly 0.2 eV higher for each positive charge and lower for each negative one, which can be 100% of them, and that isn't added. The few drawn atoms leave the zero of the shifts with a hole unsure by about 0.04 eV, or 8% of a shift of 0.5 eV. In five defects' cells, a cutoff of 600 eV or four k-points moved r²SCAN's shifts by at most 0.01 eV, or 2% of their mean size. Between gases, such shifts were within about 5% of those of PySCF with all electrons, though each metal had only two or three gases. No larger cell was tried, and no second code has repeated a film. Against hydroxyls' measured O 1s shifts in eight crystalline hydroxides and oxyhydroxides, r²SCAN's were 14% (0.16 eV) off on average, mostly too small, which passes our bar of 25%. LAK's and HSE06's were 12% off. In amorphous InGaZnO₄, ZnGa₂O₄ and ZnAl₂O₄, seven separations of O 1s from a metal's line, less the same in that metal's own oxide, were 92% (0.23 eV) off in r²SCAN, which misses that bar, though the sources themselves scatter by 0.1 to 0.3 eV. The shifts of metal–metal bonds in GaSe and InSe had the right sign and were 33% too small, but are too few for a test. No shift at a vacancy or a hydride was checked."], "members": [{"member": "cell 1, site 125, Ga 62 (5 O and 1 H)", "note": "Its form is of a sort that usually isn't the lowest at this charge.", "r²SCAN": -0.58, "LAK": -0.57, "HSE06": -0.6}, {"member": "cell 1, site 159, Ga 70 (3 O and 1 H)", "note": "Its form leaves a lasting rearrangement of the film. Its form is of a sort that usually isn't the lowest at this charge.", "r²SCAN": -0.63, "LAK": -0.68, "HSE06": -0.69}, {"member": "cell 4, site 168, Ga 69 (4 O and 1 H)", "note": "Its form is of a sort that usually isn't the lowest at this charge.", "r²SCAN": -0.61, "LAK": -0.68, "HSE06": -0.67}, {"member": "cell 4, site 85, Ga 70 (4 O and 1 H)", "note": "Its form is of a sort that usually isn't the lowest at this charge. Its form relaxes to another structure in HSE06.", "r²SCAN": -0.33, "LAK": -0.38, "HSE06": -0.37}, {"member": "cell 4, site 86, Ga 65 (4 O and 1 H)", "note": "Its form is of a sort that usually isn't the lowest at this charge. Its form relaxes to another structure in HSE06.", "r²SCAN": -0.15, "LAK": -0.21, "HSE06": -0.18}, {"member": "cell 5, site 170, Ga 60 (4 O and 1 H)", "note": "Its form is of a sort that usually isn't the lowest at this charge.", "r²SCAN": -0.06, "LAK": -0.06, "HSE06": -0.08}, {"member": "cell 6, site 115, Ga 58 (3 O and 1 H)", "note": "Its form leaves a lasting rearrangement of the film. Its form is of a sort that usually isn't the lowest at this charge.", "r²SCAN": -0.23, "LAK": -0.24, "HSE06": -0.26}, {"member": "cell 6, site 78, Ga 57 (3 O and 1 H)", "note": "Its form leaves a lasting rearrangement of the film. Its form is of a sort that usually isn't the lowest at this charge.", "r²SCAN": 0.0, "LAK": 0.0, "HSE06": -0.04}, {"member": "cell 7, site 147, Ga 63 (3 O and 1 H)", "note": "Its form is of a sort that usually isn't the lowest at this charge.", "r²SCAN": -0.32, "LAK": -0.3, "HSE06": -0.36}, {"member": "cell 7, site 164, Ga 60 (3 O and 1 H)", "note": "Its form is of a sort that usually isn't the lowest at this charge.", "r²SCAN": -0.42, "LAK": -0.45, "HSE06": -0.44}, {"member": "cell 8, site 99, Ga 62 (4 O and 1 H)", "note": "Its form is of a sort that usually isn't the lowest at this charge.", "r²SCAN": -0.27, "LAK": -0.29, "HSE06": -0.28}], "agreement": {"margin": 0.05, "all methods": {"on_each_member's_sign": {"agree": 10, "disagree": 0, "too_close_to_tell": 1}, "on_each_pair's_order": {"agree": 47, "disagree": 0, "too_close_to_tell": 8}}, "LAK against r²SCAN": {"on_each_member's_sign": {"agree": 10, "disagree": 0, "too_close_to_tell": 1}, "on_each_pair's_order": {"agree": 48, "disagree": 0, "too_close_to_tell": 7}, "mean_difference": -0.0236, "mean_absolute_difference_as_percent_of_the_mean_size": 8.9, "mean_absolute_difference_in_changes_between_members_as_percent_of_their_mean_size": 14.1}, "HSE06 against r²SCAN": {"on_each_member's_sign": {"agree": 10, "disagree": 0, "too_close_to_tell": 1}, "on_each_pair's_order": {"agree": 48, "disagree": 0, "too_close_to_tell": 7}, "mean_difference": -0.0336, "mean_absolute_difference_as_percent_of_the_mean_size": 10.3, "mean_absolute_difference_in_changes_between_members_as_percent_of_their_mean_size": 7.3}}}, {"quantity": "the Ga 2p shift of a metal with a share of the trapped electrons at charge −1 (with two electrons trapped on metals), with the hole, in eV", "methods_and_checks": ["Plane-wave PAW DFT in VASP 6.6.1, with the potentials In_d, Ga_d_GW, Zn, O and H, at 450 eV, in a periodic amorphous cell of about 72 metal atoms, made self-consistent at the one k-point (¼, ¼, ¼). Each run begins with a rough one in PBEsol, which in a charged cell gives a BRMIX warning, as it starts from neutral atoms. Every run is a single point at a structure that r²SCAN relaxed in our DFT code, in a cell that a learned potential had quenched. A defect's structure is a minimum from a search about one site. It needn't be the lowest there, nor its charge the stable one. The cell has one defect for about 100 O, and a uniform background cancels any charge. Its O are matched to the perfect film's by the least movement, which also names any vacant site, and a distance from the defect is from the nearest of that site and its H. r²SCAN and LAK are meta-GGAs, and HSE06 is a screened hybrid. A shift is a core electron's binding energy, as XPS sees it, less its element's mean in the perfect cell. An initial-state shift has no hole, and is that of the depth of r²SCAN's 1s level, for the metals too. A shift with the hole comes from the cost in total energy of taking an electron from one atom's O 1s, In 3d, Ga 2p or Zn 2p shell and out of the cell, while the valence electrons relax, without spin, and the atoms and the other core electrons are held. That cost less the 1s level's depth is set against its mean over eight O, or two atoms of that metal, drawn at random from the perfect cell, and the difference is added to the initial-state shift. A defect's cell is aligned with the perfect one on the levels of the half of the atoms that lie furthest from the defect. The atoms described are any hydroxyl's O, the nearest metal to any H on metal and, where electrons are trapped, the nearby metal or pair of metals whose spheres gain most s electrons in r²SCAN. Beside an H, those must also match the metals that hold the electrons in our DFT code. If that leaves no O or no metal, the most changed one is added, which is that within 4 Å whose 1s level the defect moves most, up or down. In, Ga and Zn count as bonded to O within 2.65, 2.35 and 2.5 Å, and to H within 2.45, 2.2 and 2.25, and H to O within 1.3. An initial-state shift can have the wrong sign beside a defect: in our first 450 or so defects, r²SCAN's hole added 0.4 to 1.0 eV at a hydroxyl, and took 0.3 to 1.0 eV from a metal with trapped electrons, 0.2 ± 0.1 from a hydride's metal and 0.1 ± 0.2 from an O beside a vacancy. Beside a charged defect that was alone, with no free carriers, the shifts would be roughly 0.2 eV higher for each positive charge and lower for each negative one, which can be 100% of them, and that isn't added. The few drawn atoms leave the zero of the shifts with a hole unsure by about 0.04 eV, or 8% of a shift of 0.5 eV. In five defects' cells, a cutoff of 600 eV or four k-points moved r²SCAN's shifts by at most 0.01 eV, or 2% of their mean size. Between gases, such shifts were within about 5% of those of PySCF with all electrons, though each metal had only two or three gases. No larger cell was tried, and no second code has repeated a film. Against hydroxyls' measured O 1s shifts in eight crystalline hydroxides and oxyhydroxides, r²SCAN's were 14% (0.16 eV) off on average, mostly too small, which passes our bar of 25%. LAK's and HSE06's were 12% off. In amorphous InGaZnO₄, ZnGa₂O₄ and ZnAl₂O₄, seven separations of O 1s from a metal's line, less the same in that metal's own oxide, were 92% (0.23 eV) off in r²SCAN, which misses that bar, though the sources themselves scatter by 0.1 to 0.3 eV. The shifts of metal–metal bonds in GaSe and InSe had the right sign and were 33% too small, but are too few for a test. No shift at a vacancy or a hydride was checked."], "members": [{"member": "cell 1, site 125, Ga 66 (3 O)", "note": "Its form is shallow in r²SCAN, and may ionise in a larger cell. Its form leaves a lasting rearrangement of the film. Its form is of a sort that in HSE06 is almost never as stable as charge +1, except in Ga-rich films with no In.", "r²SCAN": -0.53, "LAK": -0.61, "HSE06": -0.59}, {"member": "cell 1, site 159, Ga 53 (3 O)", "note": "Its form is shallow in r²SCAN, and may ionise in a larger cell. Its form is of a sort that in HSE06 is almost never as stable as charge +1, except in Ga-rich films with no In.", "r²SCAN": -0.38, "LAK": -0.45, "HSE06": -0.48}, {"member": "cell 2, site 101, Ga 49 (3 O)", "note": "Its form is shallow in r²SCAN, and may ionise in a larger cell. Its form lies over another that a wider search found at its site. Its form is of a sort that in HSE06 is almost never as stable as charge +1, except in Ga-rich films with no In. Its form relaxes to another structure in HSE06.", "r²SCAN": -0.75, "LAK": -0.81, "HSE06": -0.84}, {"member": "cell 4, site 168, Ga 50 (4 O)", "note": "Its form is shallow in r²SCAN, and may ionise in a larger cell. Its form leaves a lasting rearrangement of the film. Its form is of a sort that in HSE06 is almost never as stable as charge +1, except in Ga-rich films with no In.", "r²SCAN": -0.4, "LAK": -0.49, "HSE06": -0.45}, {"member": "cell 5, site 160, Ga 67 (3 O)", "note": "Its form is shallow in r²SCAN, and may ionise in a larger cell. Its form is of a sort that in HSE06 is almost never as stable as charge +1, except in Ga-rich films with no In.", "r²SCAN": -0.56, "LAK": -0.64, "HSE06": -0.6}, {"member": "cell 5, site 170, Ga 68 (4 O)", "note": "Its form is shallow in r²SCAN, and may ionise in a larger cell. Its form leaves a lasting rearrangement of the film. Its form is of a sort that in HSE06 is almost never as stable as charge +1, except in Ga-rich films with no In.", "r²SCAN": -0.57, "LAK": -0.61, "HSE06": -0.6}, {"member": "cell 6, site 137, Ga 51 (3 O)", "note": "Its form leaves a lasting rearrangement of the film. Its form lies over another that a wider search found at its site. Its form is of a sort that in HSE06 is almost never as stable as charge +1, except in Ga-rich films with no In.", "r²SCAN": -0.18, "LAK": -0.24, "HSE06": -0.18}, {"member": "cell 6, site 78, Ga 57 (3 O)", "note": "Its form leaves a lasting rearrangement of the film. Its form is of a sort that in HSE06 is almost never as stable as charge +1, except in Ga-rich films with no In.", "r²SCAN": -0.54, "LAK": -0.59, "HSE06": -0.6}, {"member": "cell 7, site 137, Ga 51 (3 O)", "note": "Its form is of a sort that in HSE06 is almost never as stable as charge +1, except in Ga-rich films with no In.", "r²SCAN": -0.87, "LAK": -0.93, "HSE06": -0.91}, {"member": "cell 8, site 176, Ga 50 (3 O)", "note": "Its form leaves a lasting rearrangement of the film. Its form lies over another that a wider search found at its site. Its form is of a sort that in HSE06 is almost never as stable as charge +1, except in Ga-rich films with no In.", "r²SCAN": -0.23, "LAK": -0.28, "HSE06": -0.22}], "agreement": {"margin": 0.05, "all methods": {"on_each_member's_sign": {"agree": 10, "disagree": 0}, "on_each_pair's_order": {"agree": 37, "disagree": 0, "too_close_to_tell": 8}}, "LAK against r²SCAN": {"on_each_member's_sign": {"agree": 10, "disagree": 0}, "on_each_pair's_order": {"agree": 37, "disagree": 0, "too_close_to_tell": 8}, "mean_difference": -0.064, "mean_absolute_difference_as_percent_of_the_mean_size": 12.8, "mean_absolute_difference_in_changes_between_members_as_percent_of_their_mean_size": 7.4}, "HSE06 against r²SCAN": {"on_each_member's_sign": {"agree": 10, "disagree": 0}, "on_each_pair's_order": {"agree": 37, "disagree": 0, "too_close_to_tell": 8}, "mean_difference": -0.046, "mean_absolute_difference_as_percent_of_the_mean_size": 9.6, "mean_absolute_difference_in_changes_between_members_as_percent_of_their_mean_size": 16.3}}}, {"quantity": "the O 1s shift of a hydroxyl's O at charge +1, with the hole, in eV", "methods_and_checks": ["Plane-wave PAW DFT in VASP 6.6.1, with the potentials In_d, Ga_d_GW, Zn, O and H, at 450 eV, in a periodic amorphous cell of about 72 metal atoms, made self-consistent at the one k-point (¼, ¼, ¼). Each run begins with a rough one in PBEsol, which in a charged cell gives a BRMIX warning, as it starts from neutral atoms. Every run is a single point at a structure that r²SCAN relaxed in our DFT code, in a cell that a learned potential had quenched. A defect's structure is a minimum from a search about one site. It needn't be the lowest there, nor its charge the stable one. The cell has one defect for about 100 O, and a uniform background cancels any charge. Its O are matched to the perfect film's by the least movement, which also names any vacant site, and a distance from the defect is from the nearest of that site and its H. r²SCAN and LAK are meta-GGAs, and HSE06 is a screened hybrid. A shift is a core electron's binding energy, as XPS sees it, less its element's mean in the perfect cell. An initial-state shift has no hole, and is that of the depth of r²SCAN's 1s level, for the metals too. A shift with the hole comes from the cost in total energy of taking an electron from one atom's O 1s, In 3d, Ga 2p or Zn 2p shell and out of the cell, while the valence electrons relax, without spin, and the atoms and the other core electrons are held. That cost less the 1s level's depth is set against its mean over eight O, or two atoms of that metal, drawn at random from the perfect cell, and the difference is added to the initial-state shift. A defect's cell is aligned with the perfect one on the levels of the half of the atoms that lie furthest from the defect. The atoms described are any hydroxyl's O, the nearest metal to any H on metal and, where electrons are trapped, the nearby metal or pair of metals whose spheres gain most s electrons in r²SCAN. Beside an H, those must also match the metals that hold the electrons in our DFT code. If that leaves no O or no metal, the most changed one is added, which is that within 4 Å whose 1s level the defect moves most, up or down. In, Ga and Zn count as bonded to O within 2.65, 2.35 and 2.5 Å, and to H within 2.45, 2.2 and 2.25, and H to O within 1.3. An initial-state shift can have the wrong sign beside a defect: in our first 450 or so defects, r²SCAN's hole added 0.4 to 1.0 eV at a hydroxyl, and took 0.3 to 1.0 eV from a metal with trapped electrons, 0.2 ± 0.1 from a hydride's metal and 0.1 ± 0.2 from an O beside a vacancy. Beside a charged defect that was alone, with no free carriers, the shifts would be roughly 0.2 eV higher for each positive charge and lower for each negative one, which can be 100% of them, and that isn't added. The few drawn atoms leave the zero of the shifts with a hole unsure by about 0.04 eV, or 8% of a shift of 0.5 eV. In five defects' cells, a cutoff of 600 eV or four k-points moved r²SCAN's shifts by at most 0.01 eV, or 2% of their mean size. Between gases, such shifts were within about 5% of those of PySCF with all electrons, though each metal had only two or three gases. No larger cell was tried, and no second code has repeated a film. Against hydroxyls' measured O 1s shifts in eight crystalline hydroxides and oxyhydroxides, r²SCAN's were 14% (0.16 eV) off on average, mostly too small, which passes our bar of 25%. LAK's and HSE06's were 12% off. In amorphous InGaZnO₄, ZnGa₂O₄ and ZnAl₂O₄, seven separations of O 1s from a metal's line, less the same in that metal's own oxide, were 92% (0.23 eV) off in r²SCAN, which misses that bar, though the sources themselves scatter by 0.1 to 0.3 eV. The shifts of metal–metal bonds in GaSe and InSe had the right sign and were 33% too small, but are too few for a test. No shift at a vacancy or a hydride was checked."], "members": [{"member": "cell 1, site 125, O 118 (InGa)", "r²SCAN": 1.21, "LAK": 1.35, "HSE06": 1.2}, {"member": "cell 1, site 134, O 170 (InGa2)", "note": "Its form leaves a lasting rearrangement of the film. Its form lies over another that a wider search found at its site.", "r²SCAN": 1.81, "LAK": 1.94, "HSE06": 1.8}, {"member": "cell 1, site 159, O 147 (Ga2)", "note": "Its form leaves a lasting rearrangement of the film.", "r²SCAN": 1.12, "LAK": 1.21, "HSE06": 1.1}, {"member": "cell 1, site 177, O 106 (InGa2)", "r²SCAN": 1.52, "LAK": 1.61, "HSE06": 1.52}, {"member": "cell 2, site 101, O 77 (In3)", "r²SCAN": 1.67, "LAK": 1.81, "HSE06": 1.69}, {"member": "cell 2, site 104, O 148 (InGa2)", "r²SCAN": 2.08, "LAK": 2.2, "HSE06": 2.09}, {"member": "cell 2, site 110, O 172 (In3)", "r²SCAN": 1.88, "LAK": 2.02, "HSE06": 1.9}, {"member": "cell 2, site 149, O 96 (In3)", "r²SCAN": 1.31, "LAK": 1.44, "HSE06": 1.32}, {"member": "cell 3, site 110, O 128 (In2)", "r²SCAN": 1.07, "LAK": 1.24, "HSE06": 1.07}, {"member": "cell 3, site 124, O 173 (In3)", "r²SCAN": 1.21, "LAK": 1.33, "HSE06": 1.21}, {"member": "cell 3, site 146, O 90 (In2Ga)", "r²SCAN": 1.82, "LAK": 2.0, "HSE06": 1.84}, {"member": "cell 3, site 81, O 171 (In2)", "r²SCAN": 1.14, "LAK": 1.27, "HSE06": 1.16}, {"member": "cell 4, site 168, O 146 (InGa2)", "r²SCAN": 1.32, "LAK": 1.4, "HSE06": 1.31}, {"member": "cell 4, site 80, O 82 (In2Ga)", "r²SCAN": 1.64, "LAK": 1.8, "HSE06": 1.63}, {"member": "cell 4, site 85, O 117 (In3)", "r²SCAN": 1.87, "LAK": 2.02, "HSE06": 1.88}, {"member": "cell 4, site 86, O 127 (InGa)", "r²SCAN": 1.2, "LAK": 1.32, "HSE06": 1.21}, {"member": "cell 5, site 123, O 175 (In2Ga)", "r²SCAN": 1.48, "LAK": 1.59, "HSE06": 1.5}, {"member": "cell 5, site 131, O 161 (In2)", "r²SCAN": 1.23, "LAK": 1.41, "HSE06": 1.24}, {"member": "cell 5, site 160, O 157 (InGa2)", "r²SCAN": 1.44, "LAK": 1.56, "HSE06": 1.46}, {"member": "cell 5, site 170, O 119 (InGa2)", "note": "Its form lies over another that a wider search found at its site.", "r²SCAN": 1.64, "LAK": 1.77, "HSE06": 1.65}, {"member": "cell 5, site 170, from a later search, O 170 (InGa)", "note": "Its form leaves a lasting rearrangement of the film.", "r²SCAN": 1.82, "LAK": 1.95, "HSE06": 1.85}, {"member": "cell 6, site 115, O 104 (InGa2)", "r²SCAN": 1.93, "LAK": 2.08, "HSE06": 1.95}, {"member": "cell 6, site 120, O 88 (In3)", "r²SCAN": 1.57, "LAK": 1.69, "HSE06": 1.59}, {"member": "cell 6, site 137, O 129 (In3)", "r²SCAN": 1.31, "LAK": 1.43, "HSE06": 1.33}, {"member": "cell 6, site 78, O 109 (In2)", "r²SCAN": 1.23, "LAK": 1.41, "HSE06": 1.21}, {"member": "cell 7, site 137, O 119 (In2)", "r²SCAN": 0.9, "LAK": 1.01, "HSE06": 0.88}, {"member": "cell 7, site 147, O 78 (In2Ga)", "r²SCAN": 1.82, "LAK": 1.96, "HSE06": 1.82}, {"member": "cell 7, site 161, O 167 (In2)", "r²SCAN": 1.16, "LAK": 1.28, "HSE06": 1.17}, {"member": "cell 7, site 164, O 129 (In3)", "r²SCAN": 1.14, "LAK": 1.27, "HSE06": 1.15}, {"member": "cell 8, site 142, O 95 (In3)", "r²SCAN": 1.42, "LAK": 1.54, "HSE06": 1.44}, {"member": "cell 8, site 146, O 146 (In3)", "r²SCAN": 0.82, "LAK": 0.93, "HSE06": 0.82}, {"member": "cell 8, site 176, O 108 (In3)", "r²SCAN": 1.2, "LAK": 1.36, "HSE06": 1.2}, {"member": "cell 8, site 99, O 128 (In2)", "note": "Its form leaves a lasting rearrangement of the film.", "r²SCAN": 1.53, "LAK": 1.71, "HSE06": 1.54}], "agreement": {"margin": 0.05, "all methods": {"on_each_member's_sign": {"agree": 33, "disagree": 0}, "on_each_pair's_order": {"agree": 453, "disagree": 0, "too_close_to_tell": 75}}, "LAK against r²SCAN": {"on_each_member's_sign": {"agree": 33, "disagree": 0}, "on_each_pair's_order": {"agree": 462, "disagree": 0, "too_close_to_tell": 66}, "mean_difference": 0.133, "mean_absolute_difference_as_percent_of_the_mean_size": 9.3, "mean_absolute_difference_in_changes_between_members_as_percent_of_their_mean_size": 7.9}, "HSE06 against r²SCAN": {"on_each_member's_sign": {"agree": 33, "disagree": 0}, "on_each_pair's_order": {"agree": 468, "disagree": 0, "too_close_to_tell": 60}, "mean_difference": 0.00667, "mean_absolute_difference_as_percent_of_the_mean_size": 0.9, "mean_absolute_difference_in_changes_between_members_as_percent_of_their_mean_size": 4.1}}}, {"quantity": "the O 1s shift of the most changed O within 4 Å at charge −1, with the hole, in eV", "methods_and_checks": ["Plane-wave PAW DFT in VASP 6.6.1, with the potentials In_d, Ga_d_GW, Zn, O and H, at 450 eV, in a periodic amorphous cell of about 72 metal atoms, made self-consistent at the one k-point (¼, ¼, ¼). Each run begins with a rough one in PBEsol, which in a charged cell gives a BRMIX warning, as it starts from neutral atoms. Every run is a single point at a structure that r²SCAN relaxed in our DFT code, in a cell that a learned potential had quenched. A defect's structure is a minimum from a search about one site. It needn't be the lowest there, nor its charge the stable one. The cell has one defect for about 100 O, and a uniform background cancels any charge. Its O are matched to the perfect film's by the least movement, which also names any vacant site, and a distance from the defect is from the nearest of that site and its H. r²SCAN and LAK are meta-GGAs, and HSE06 is a screened hybrid. A shift is a core electron's binding energy, as XPS sees it, less its element's mean in the perfect cell. An initial-state shift has no hole, and is that of the depth of r²SCAN's 1s level, for the metals too. A shift with the hole comes from the cost in total energy of taking an electron from one atom's O 1s, In 3d, Ga 2p or Zn 2p shell and out of the cell, while the valence electrons relax, without spin, and the atoms and the other core electrons are held. That cost less the 1s level's depth is set against its mean over eight O, or two atoms of that metal, drawn at random from the perfect cell, and the difference is added to the initial-state shift. A defect's cell is aligned with the perfect one on the levels of the half of the atoms that lie furthest from the defect. The atoms described are any hydroxyl's O, the nearest metal to any H on metal and, where electrons are trapped, the nearby metal or pair of metals whose spheres gain most s electrons in r²SCAN. Beside an H, those must also match the metals that hold the electrons in our DFT code. If that leaves no O or no metal, the most changed one is added, which is that within 4 Å whose 1s level the defect moves most, up or down. In, Ga and Zn count as bonded to O within 2.65, 2.35 and 2.5 Å, and to H within 2.45, 2.2 and 2.25, and H to O within 1.3. An initial-state shift can have the wrong sign beside a defect: in our first 450 or so defects, r²SCAN's hole added 0.4 to 1.0 eV at a hydroxyl, and took 0.3 to 1.0 eV from a metal with trapped electrons, 0.2 ± 0.1 from a hydride's metal and 0.1 ± 0.2 from an O beside a vacancy. Beside a charged defect that was alone, with no free carriers, the shifts would be roughly 0.2 eV higher for each positive charge and lower for each negative one, which can be 100% of them, and that isn't added. The few drawn atoms leave the zero of the shifts with a hole unsure by about 0.04 eV, or 8% of a shift of 0.5 eV. In five defects' cells, a cutoff of 600 eV or four k-points moved r²SCAN's shifts by at most 0.01 eV, or 2% of their mean size. Between gases, such shifts were within about 5% of those of PySCF with all electrons, though each metal had only two or three gases. No larger cell was tried, and no second code has repeated a film. Against hydroxyls' measured O 1s shifts in eight crystalline hydroxides and oxyhydroxides, r²SCAN's were 14% (0.16 eV) off on average, mostly too small, which passes our bar of 25%. LAK's and HSE06's were 12% off. In amorphous InGaZnO₄, ZnGa₂O₄ and ZnAl₂O₄, seven separations of O 1s from a metal's line, less the same in that metal's own oxide, were 92% (0.23 eV) off in r²SCAN, which misses that bar, though the sources themselves scatter by 0.1 to 0.3 eV. The shifts of metal–metal bonds in GaSe and InSe had the right sign and were 33% too small, but are too few for a test. No shift at a vacancy or a hydride was checked."], "members": [{"member": "cell 1, site 125, O 126 (In3)", "note": "Its form is of a sort that usually isn't the lowest at this charge.", "r²SCAN": -0.51, "LAK": -0.51, "HSE06": -0.52}, {"member": "cell 1, site 134, O 73 (In2Ga)", "note": "Its form leaves a lasting rearrangement of the film. Its form is of a sort that usually isn't the lowest at this charge.", "r²SCAN": -0.32, "LAK": -0.35, "HSE06": -0.35}, {"member": "cell 1, site 159, O 80 (In2Ga)", "note": "Its form leaves a lasting rearrangement of the film. Its form is of a sort that usually isn't the lowest at this charge.", "r²SCAN": -0.86, "LAK": -0.9, "HSE06": -0.9}, {"member": "cell 1, site 177, O 122 (InGa2)", "note": "Its form leaves a lasting rearrangement of the film. Its form is of a sort that usually isn't the lowest at this charge.", "r²SCAN": -0.49, "LAK": -0.51, "HSE06": -0.52}, {"member": "cell 2, site 101, O 112 (In2Ga)", "note": "Its form is of a sort that usually isn't the lowest at this charge.", "r²SCAN": -0.88, "LAK": -0.9, "HSE06": -0.91}, {"member": "cell 2, site 104, O 170 (InGa2)", "note": "Its form is of a sort that usually isn't the lowest at this charge.", "r²SCAN": 0.08, "LAK": 0.07, "HSE06": 0.07}, {"member": "cell 2, site 110, O 141 (In4Ga)", "note": "Its form is of a sort that usually isn't the lowest at this charge.", "r²SCAN": -0.25, "LAK": -0.24, "HSE06": -0.26}, {"member": "cell 2, site 149, O 149 (In4)", "note": "Its form leaves a lasting rearrangement of the film. Its form is of a sort that usually isn't the lowest at this charge.", "r²SCAN": -0.03, "LAK": -0.02, "HSE06": -0.03}, {"member": "cell 3, site 110, O 128 (In2Ga)", "note": "Its form is of a sort that usually isn't the lowest at this charge.", "r²SCAN": -0.68, "LAK": -0.69, "HSE06": -0.71}, {"member": "cell 3, site 124, O 137 (In4)", "note": "Its form is of a sort that usually isn't the lowest at this charge.", "r²SCAN": -0.32, "LAK": -0.31, "HSE06": -0.31}, {"member": "cell 3, site 146, O 134 (In3Ga)", "note": "Its form leaves a lasting rearrangement of the film. Its form is of a sort that usually isn't the lowest at this charge.", "r²SCAN": -0.65, "LAK": -0.69, "HSE06": -0.67}, {"member": "cell 3, site 81, O 171 (In3Ga)", "note": "Its form is of a sort that usually isn't the lowest at this charge.", "r²SCAN": -0.75, "LAK": -0.75, "HSE06": -0.78}, {"member": "cell 4, site 168, O 145 (In2Ga2)", "note": "Its form is of a sort that usually isn't the lowest at this charge.", "r²SCAN": -0.36, "LAK": -0.38, "HSE06": -0.39}, {"member": "cell 4, site 80, O 166 (In4)", "note": "Its form is of a sort that usually isn't the lowest at this charge.", "r²SCAN": -0.65, "LAK": -0.69, "HSE06": -0.68}, {"member": "cell 4, site 85, O 90 (In2Ga2)", "note": "Its form is of a sort that usually isn't the lowest at this charge. Its form relaxes to another structure in HSE06.", "r²SCAN": -0.1, "LAK": -0.12, "HSE06": -0.11}, {"member": "cell 4, site 86, O 127 (In2Ga)", "note": "Its form is of a sort that usually isn't the lowest at this charge. Its form relaxes to another structure in HSE06.", "r²SCAN": -0.71, "LAK": -0.75, "HSE06": -0.74}, {"member": "cell 5, site 123, O 107 (In3Ga)", "note": "Its form leaves a lasting rearrangement of the film. Its form is of a sort that usually isn't the lowest at this charge.", "r²SCAN": 0.26, "LAK": 0.26, "HSE06": 0.27}, {"member": "cell 5, site 131, O 88 (In2Ga)", "note": "Its form leaves a lasting rearrangement of the film. Its form is of a sort that usually isn't the lowest at this charge.", "r²SCAN": -0.44, "LAK": -0.44, "HSE06": -0.45}, {"member": "cell 5, site 160, O 96 (In3Ga)", "note": "Its form is of a sort that usually isn't the lowest at this charge.", "r²SCAN": 0.48, "LAK": 0.47, "HSE06": 0.51}, {"member": "cell 5, site 170, O 142 (In3)", "note": "Its form is of a sort that usually isn't the lowest at this charge.", "r²SCAN": -0.3, "LAK": -0.31, "HSE06": -0.31}, {"member": "cell 6, site 115, O 145 (In3)", "note": "Its form leaves a lasting rearrangement of the film. Its form is of a sort that usually isn't the lowest at this charge.", "r²SCAN": -0.68, "LAK": -0.68, "HSE06": -0.7}, {"member": "cell 6, site 120, O 84 (In3)", "note": "Its form leaves a lasting rearrangement of the film. Its form is of a sort that usually isn't the lowest at this charge.", "r²SCAN": 0.52, "LAK": 0.53, "HSE06": 0.58}, {"member": "cell 6, site 137, O 152 (In3)", "note": "Its form is of a sort that usually isn't the lowest at this charge.", "r²SCAN": -0.09, "LAK": -0.07, "HSE06": -0.08}, {"member": "cell 6, site 78, O 134 (In4)", "note": "Its form leaves a lasting rearrangement of the film. Its form is of a sort that usually isn't the lowest at this charge.", "r²SCAN": -0.39, "LAK": -0.41, "HSE06": -0.38}, {"member": "cell 7, site 137, O 152 (In3Ga)", "note": "Its form leaves a lasting rearrangement of the film. Its form is of a sort that usually isn't the lowest at this charge.", "r²SCAN": -0.04, "LAK": -0.04, "HSE06": -0.05}, {"member": "cell 7, site 147, O 159 (In2Ga)", "note": "Its form is of a sort that usually isn't the lowest at this charge.", "r²SCAN": 0.09, "LAK": 0.09, "HSE06": 0.08}, {"member": "cell 7, site 161, O 160 (In2Ga)", "note": "Its form leaves a lasting rearrangement of the film. Its form is of a sort that usually isn't the lowest at this charge.", "r²SCAN": -0.03, "LAK": 0.0, "HSE06": -0.05}, {"member": "cell 7, site 164, O 128 (In3Ga)", "note": "Its form is of a sort that usually isn't the lowest at this charge.", "r²SCAN": -0.11, "LAK": -0.15, "HSE06": -0.1}, {"member": "cell 8, site 142, O 93 (In3)", "note": "Its form leaves a lasting rearrangement of the film. Its form is of a sort that usually isn't the lowest at this charge.", "r²SCAN": -0.47, "LAK": -0.5, "HSE06": -0.47}, {"member": "cell 8, site 146, O 149 (In2Ga)", "note": "Its form is of a sort that usually isn't the lowest at this charge.", "r²SCAN": -0.75, "LAK": -0.79, "HSE06": -0.77}, {"member": "cell 8, site 176, O 85 (In2Ga)", "note": "Its form is of a sort that usually isn't the lowest at this charge.", "r²SCAN": -0.73, "LAK": -0.73, "HSE06": -0.76}, {"member": "cell 8, site 99, O 78 (In2Ga2)", "note": "Its form is of a sort that usually isn't the lowest at this charge.", "r²SCAN": -0.22, "LAK": -0.24, "HSE06": -0.24}], "agreement": {"margin": 0.05, "all methods": {"on_each_member's_sign": {"agree": 29, "disagree": 0, "too_close_to_tell": 3}, "on_each_pair's_order": {"agree": 448, "disagree": 0, "too_close_to_tell": 48}}, "LAK against r²SCAN": {"on_each_member's_sign": {"agree": 29, "disagree": 0, "too_close_to_tell": 3}, "on_each_pair's_order": {"agree": 453, "disagree": 0, "too_close_to_tell": 43}, "mean_difference": -0.0116, "mean_absolute_difference_as_percent_of_the_mean_size": 4.2, "mean_absolute_difference_in_changes_between_members_as_percent_of_their_mean_size": 5.2}, "HSE06 against r²SCAN": {"on_each_member's_sign": {"agree": 29, "disagree": 0, "too_close_to_tell": 3}, "on_each_pair's_order": {"agree": 450, "disagree": 0, "too_close_to_tell": 46}, "mean_difference": -0.0109, "mean_absolute_difference_as_percent_of_the_mean_size": 4.8, "mean_absolute_difference_in_changes_between_members_as_percent_of_their_mean_size": 5.2}}}, {"quantity": "the O 1s shift of a hydroxyl's O at charge −1 (with two electrons trapped on metals), with the hole, in eV", "methods_and_checks": ["Plane-wave PAW DFT in VASP 6.6.1, with the potentials In_d, Ga_d_GW, Zn, O and H, at 450 eV, in a periodic amorphous cell of about 72 metal atoms, made self-consistent at the one k-point (¼, ¼, ¼). Each run begins with a rough one in PBEsol, which in a charged cell gives a BRMIX warning, as it starts from neutral atoms. Every run is a single point at a structure that r²SCAN relaxed in our DFT code, in a cell that a learned potential had quenched. A defect's structure is a minimum from a search about one site. It needn't be the lowest there, nor its charge the stable one. The cell has one defect for about 100 O, and a uniform background cancels any charge. Its O are matched to the perfect film's by the least movement, which also names any vacant site, and a distance from the defect is from the nearest of that site and its H. r²SCAN and LAK are meta-GGAs, and HSE06 is a screened hybrid. A shift is a core electron's binding energy, as XPS sees it, less its element's mean in the perfect cell. An initial-state shift has no hole, and is that of the depth of r²SCAN's 1s level, for the metals too. A shift with the hole comes from the cost in total energy of taking an electron from one atom's O 1s, In 3d, Ga 2p or Zn 2p shell and out of the cell, while the valence electrons relax, without spin, and the atoms and the other core electrons are held. That cost less the 1s level's depth is set against its mean over eight O, or two atoms of that metal, drawn at random from the perfect cell, and the difference is added to the initial-state shift. A defect's cell is aligned with the perfect one on the levels of the half of the atoms that lie furthest from the defect. The atoms described are any hydroxyl's O, the nearest metal to any H on metal and, where electrons are trapped, the nearby metal or pair of metals whose spheres gain most s electrons in r²SCAN. Beside an H, those must also match the metals that hold the electrons in our DFT code. If that leaves no O or no metal, the most changed one is added, which is that within 4 Å whose 1s level the defect moves most, up or down. In, Ga and Zn count as bonded to O within 2.65, 2.35 and 2.5 Å, and to H within 2.45, 2.2 and 2.25, and H to O within 1.3. An initial-state shift can have the wrong sign beside a defect: in our first 450 or so defects, r²SCAN's hole added 0.4 to 1.0 eV at a hydroxyl, and took 0.3 to 1.0 eV from a metal with trapped electrons, 0.2 ± 0.1 from a hydride's metal and 0.1 ± 0.2 from an O beside a vacancy. Beside a charged defect that was alone, with no free carriers, the shifts would be roughly 0.2 eV higher for each positive charge and lower for each negative one, which can be 100% of them, and that isn't added. The few drawn atoms leave the zero of the shifts with a hole unsure by about 0.04 eV, or 8% of a shift of 0.5 eV. In five defects' cells, a cutoff of 600 eV or four k-points moved r²SCAN's shifts by at most 0.01 eV, or 2% of their mean size. Between gases, such shifts were within about 5% of those of PySCF with all electrons, though each metal had only two or three gases. No larger cell was tried, and no second code has repeated a film. Against hydroxyls' measured O 1s shifts in eight crystalline hydroxides and oxyhydroxides, r²SCAN's were 14% (0.16 eV) off on average, mostly too small, which passes our bar of 25%. LAK's and HSE06's were 12% off. In amorphous InGaZnO₄, ZnGa₂O₄ and ZnAl₂O₄, seven separations of O 1s from a metal's line, less the same in that metal's own oxide, were 92% (0.23 eV) off in r²SCAN, which misses that bar, though the sources themselves scatter by 0.1 to 0.3 eV. The shifts of metal–metal bonds in GaSe and InSe had the right sign and were 33% too small, but are too few for a test. No shift at a vacancy or a hydride was checked."], "members": [{"member": "cell 1, site 125, O 179 (In2)", "note": "Its form is shallow in r²SCAN, and may ionise in a larger cell. Its form leaves a lasting rearrangement of the film. Its form is of a sort that in HSE06 is almost never as stable as charge +1, except in Ga-rich films with no In.", "r²SCAN": 0.42, "LAK": 0.5, "HSE06": 0.34}, {"member": "cell 1, site 134, O 92 (In2Ga)", "note": "Its form is of a sort that in HSE06 is almost never as stable as charge +1, except in Ga-rich films with no In. Its form relaxes to another structure in HSE06.", "r²SCAN": 2.01, "LAK": 2.15, "HSE06": 2.01}, {"member": "cell 1, site 159, O 176 (In2Ga)", "note": "Its form is shallow in r²SCAN, and may ionise in a larger cell. Its form is of a sort that in HSE06 is almost never as stable as charge +1, except in Ga-rich films with no In.", "r²SCAN": 1.26, "LAK": 1.31, "HSE06": 1.21}, {"member": "cell 1, site 177, O 122 (InGa)", "note": "Its form is of a sort that in HSE06 is almost never as stable as charge +1, except in Ga-rich films with no In.", "r²SCAN": 1.68, "LAK": 1.83, "HSE06": 1.67}, {"member": "cell 2, site 101, O 156 (In2)", "note": "Its form is shallow in r²SCAN, and may ionise in a larger cell. Its form lies over another that a wider search found at its site. Its form is of a sort that in HSE06 is almost never as stable as charge +1, except in Ga-rich films with no In. Its form relaxes to another structure in HSE06.", "r²SCAN": 0.23, "LAK": 0.3, "HSE06": 0.15}, {"member": "cell 2, site 104, O 156 (In2Ga)", "note": "Its form is of a sort that in HSE06 is almost never as stable as charge +1, except in Ga-rich films with no In.", "r²SCAN": 0.48, "LAK": 0.56, "HSE06": 0.46}, {"member": "cell 2, site 110, O 126 (InGa)", "note": "Its form is shallow in r²SCAN, and may ionise in a larger cell. Its form leaves a lasting rearrangement of the film. Its form lies over another that a wider search found at its site. Its form is of a sort that in HSE06 is almost never as stable as charge +1, except in Ga-rich films with no In.", "r²SCAN": 2.07, "LAK": 2.2, "HSE06": 2.1}, {"member": "cell 2, site 149, O 96 (In3)", "note": "Its form is of a sort that in HSE06 is almost never as stable as charge +1, except in Ga-rich films with no In.", "r²SCAN": 1.32, "LAK": 1.43, "HSE06": 1.31}, {"member": "cell 3, site 110, O 83 (In3)", "note": "Its form is shallow in r²SCAN, and may ionise in a larger cell. Its form lies over another that a wider search found at its site. Its form is of a sort that in HSE06 is almost never as stable as charge +1, except in Ga-rich films with no In. Its form relaxes to another structure in HSE06.", "r²SCAN": 0.92, "LAK": 0.97, "HSE06": 0.89}, {"member": "cell 3, site 124, O 111 (In2Ga)", "note": "Its form is shallow in r²SCAN, and may ionise in a larger cell. Its form leaves a lasting rearrangement of the film. Its form is of a sort that in HSE06 is almost never as stable as charge +1, except in Ga-rich films with no In.", "r²SCAN": 1.23, "LAK": 1.36, "HSE06": 1.19}, {"member": "cell 3, site 146, O 90 (In2Ga)", "note": "Its form is shallow in r²SCAN, and may ionise in a larger cell. Its form is of a sort that in HSE06 is almost never as stable as charge +1, except in Ga-rich films with no In.", "r²SCAN": 1.62, "LAK": 1.77, "HSE06": 1.61}, {"member": "cell 3, site 81, O 120 (In2Ga)", "note": "Its form leaves a lasting rearrangement of the film. Its form is of a sort that in HSE06 is almost never as stable as charge +1, except in Ga-rich films with no In.", "r²SCAN": 1.65, "LAK": 1.77, "HSE06": 1.65}, {"member": "cell 4, site 168, O 151 (InGa)", "note": "Its form is shallow in r²SCAN, and may ionise in a larger cell. Its form leaves a lasting rearrangement of the film. Its form is of a sort that in HSE06 is almost never as stable as charge +1, except in Ga-rich films with no In.", "r²SCAN": 0.3, "LAK": 0.39, "HSE06": 0.24}, {"member": "cell 4, site 80, O 108 (In2Ga)", "note": "Its form is shallow in r²SCAN, and may ionise in a larger cell. Its form is of a sort that in HSE06 is almost never as stable as charge +1, except in Ga-rich films with no In. Its form relaxes to another structure in HSE06.", "r²SCAN": 1.71, "LAK": 1.84, "HSE06": 1.64}, {"member": "cell 4, site 85, O 99 (In2Ga)", "note": "Its form is shallow in r²SCAN, and may ionise in a larger cell. Its form is of a sort that in HSE06 is almost never as stable as charge +1, except in Ga-rich films with no In.", "r²SCAN": 1.55, "LAK": 1.66, "HSE06": 1.54}, {"member": "cell 4, site 86, O 127 (InGa)", "note": "Its form is of a sort that in HSE06 is almost never as stable as charge +1, except in Ga-rich films with no In.", "r²SCAN": 1.17, "LAK": 1.26, "HSE06": 1.15}, {"member": "cell 5, site 123, O 151 (In3)", "note": "Its form is shallow in r²SCAN, and may ionise in a larger cell. Its form leaves a lasting rearrangement of the film. Its form is of a sort that in HSE06 is almost never as stable as charge +1, except in Ga-rich films with no In.", "r²SCAN": 0.65, "LAK": 0.77, "HSE06": 0.61}, {"member": "cell 5, site 131, O 161 (In2)", "note": "Its form leaves a lasting rearrangement of the film. Its form is of a sort that in HSE06 is almost never as stable as charge +1, except in Ga-rich films with no In.", "r²SCAN": 1.42, "LAK": 1.59, "HSE06": 1.43}, {"member": "cell 5, site 160, O 159 (In3)", "note": "Its form is shallow in r²SCAN, and may ionise in a larger cell. Its form is of a sort that in HSE06 is almost never as stable as charge +1, except in Ga-rich films with no In.", "r²SCAN": 0.6, "LAK": 0.7, "HSE06": 0.56}, {"member": "cell 5, site 170, O 170 (In2Ga)", "note": "Its form is shallow in r²SCAN, and may ionise in a larger cell. Its form leaves a lasting rearrangement of the film. Its form is of a sort that in HSE06 is almost never as stable as charge +1, except in Ga-rich films with no In.", "r²SCAN": 0.8, "LAK": 0.88, "HSE06": 0.76}, {"member": "cell 6, site 115, O 87 (In3)", "note": "Its form is shallow in r²SCAN, and may ionise in a larger cell. Its form is of a sort that in HSE06 is almost never as stable as charge +1, except in Ga-rich films with no In.", "r²SCAN": 1.06, "LAK": 1.17, "HSE06": 1.01}, {"member": "cell 6, site 120, O 176 (In2)", "note": "Its form leaves a lasting rearrangement of the film. Its form lies over another that a wider search found at its site. Its form is of a sort that in HSE06 is almost never as stable as charge +1, except in Ga-rich films with no In.", "r²SCAN": 0.54, "LAK": 0.65, "HSE06": 0.49}, {"member": "cell 6, site 120, from a search of the whole cell, O 136 (In2)", "note": "Its form leaves a lasting rearrangement of the film. Its form is of a sort that in HSE06 is almost never as stable as charge +1, except in Ga-rich films with no In.", "r²SCAN": 1.38, "LAK": 1.49, "HSE06": 1.39}, {"member": "cell 6, site 137, O 128 (In3)", "note": "Its form leaves a lasting rearrangement of the film. Its form lies over another that a wider search found at its site. Its form is of a sort that in HSE06 is almost never as stable as charge +1, except in Ga-rich films with no In.", "r²SCAN": 0.62, "LAK": 0.72, "HSE06": 0.62}, {"member": "cell 6, site 78, O 78 (In3)", "note": "Its form leaves a lasting rearrangement of the film. Its form is of a sort that in HSE06 is almost never as stable as charge +1, except in Ga-rich films with no In.", "r²SCAN": 1.46, "LAK": 1.58, "HSE06": 1.47}, {"member": "cell 7, site 137, O 136 (In3)", "note": "Its form is of a sort that in HSE06 is almost never as stable as charge +1, except in Ga-rich films with no In.", "r²SCAN": 0.99, "LAK": 1.08, "HSE06": 0.96}, {"member": "cell 7, site 147, O 155 (In2Ga)", "note": "Its form is shallow in r²SCAN, and may ionise in a larger cell. Its form is of a sort that in HSE06 is almost never as stable as charge +1, except in Ga-rich films with no In.", "r²SCAN": 1.46, "LAK": 1.61, "HSE06": 1.41}, {"member": "cell 7, site 161, O 162 (In3)", "note": "Its form is of a sort that in HSE06 is almost never as stable as charge +1, except in Ga-rich films with no In.", "r²SCAN": 1.48, "LAK": 1.61, "HSE06": 1.48}, {"member": "cell 7, site 164, O 119 (In3)", "note": "Its form leaves a lasting rearrangement of the film. Its form is of a sort that in HSE06 is almost never as stable as charge +1, except in Ga-rich films with no In.", "r²SCAN": 1.35, "LAK": 1.47, "HSE06": 1.34}, {"member": "cell 8, site 142, O 93 (In3)", "note": "Its form is shallow in r²SCAN, and may ionise in a larger cell. Its form leaves a lasting rearrangement of the film. Its form is of a sort that in HSE06 is almost never as stable as charge +1, except in Ga-rich films with no In.", "r²SCAN": 0.59, "LAK": 0.67, "HSE06": 0.55}, {"member": "cell 8, site 146, O 126 (In3)", "note": "Its form is shallow in r²SCAN, and may ionise in a larger cell. Its form is of a sort that in HSE06 is almost never as stable as charge +1, except in Ga-rich films with no In.", "r²SCAN": 0.87, "LAK": 0.95, "HSE06": 0.82}, {"member": "cell 8, site 176, O 108 (In3)", "note": "Its form leaves a lasting rearrangement of the film. Its form lies over another that a wider search found at its site. Its form is of a sort that in HSE06 is almost never as stable as charge +1, except in Ga-rich films with no In.", "r²SCAN": 1.24, "LAK": 1.37, "HSE06": 1.24}, {"member": "cell 8, site 99, O 123 (In3)", "note": "Its form is of a sort that in HSE06 is almost never as stable as charge +1, except in Ga-rich films with no In.", "r²SCAN": 0.65, "LAK": 0.73, "HSE06": 0.63}], "agreement": {"margin": 0.05, "all methods": {"on_each_member's_sign": {"agree": 33, "disagree": 0}, "on_each_pair's_order": {"agree": 492, "disagree": 0, "too_close_to_tell": 36}}, "LAK against r²SCAN": {"on_each_member's_sign": {"agree": 33, "disagree": 0}, "on_each_pair's_order": {"agree": 498, "disagree": 0, "too_close_to_tell": 30}, "mean_difference": 0.108, "mean_absolute_difference_as_percent_of_the_mean_size": 9.7, "mean_absolute_difference_in_changes_between_members_as_percent_of_their_mean_size": 5.8}, "HSE06 against r²SCAN": {"on_each_member's_sign": {"agree": 33, "disagree": 0}, "on_each_pair's_order": {"agree": 497, "disagree": 0, "too_close_to_tell": 31}, "mean_difference": -0.0258, "mean_absolute_difference_as_percent_of_the_mean_size": 2.6, "mean_absolute_difference_in_changes_between_members_as_percent_of_their_mean_size": 5.5}}}, {"quantity": "the In 3d shift of the nearest metal to an H on metal at charge −1, with the hole, in eV", "methods_and_checks": ["Plane-wave PAW DFT in VASP 6.6.1, with the potentials In_d, Ga_d_GW, Zn, O and H, at 450 eV, in a periodic amorphous cell of about 72 metal atoms, made self-consistent at the one k-point (¼, ¼, ¼). Each run begins with a rough one in PBEsol, which in a charged cell gives a BRMIX warning, as it starts from neutral atoms. Every run is a single point at a structure that r²SCAN relaxed in our DFT code, in a cell that a learned potential had quenched. A defect's structure is a minimum from a search about one site. It needn't be the lowest there, nor its charge the stable one. The cell has one defect for about 100 O, and a uniform background cancels any charge. Its O are matched to the perfect film's by the least movement, which also names any vacant site, and a distance from the defect is from the nearest of that site and its H. r²SCAN and LAK are meta-GGAs, and HSE06 is a screened hybrid. A shift is a core electron's binding energy, as XPS sees it, less its element's mean in the perfect cell. An initial-state shift has no hole, and is that of the depth of r²SCAN's 1s level, for the metals too. A shift with the hole comes from the cost in total energy of taking an electron from one atom's O 1s, In 3d, Ga 2p or Zn 2p shell and out of the cell, while the valence electrons relax, without spin, and the atoms and the other core electrons are held. That cost less the 1s level's depth is set against its mean over eight O, or two atoms of that metal, drawn at random from the perfect cell, and the difference is added to the initial-state shift. A defect's cell is aligned with the perfect one on the levels of the half of the atoms that lie furthest from the defect. The atoms described are any hydroxyl's O, the nearest metal to any H on metal and, where electrons are trapped, the nearby metal or pair of metals whose spheres gain most s electrons in r²SCAN. Beside an H, those must also match the metals that hold the electrons in our DFT code. If that leaves no O or no metal, the most changed one is added, which is that within 4 Å whose 1s level the defect moves most, up or down. In, Ga and Zn count as bonded to O within 2.65, 2.35 and 2.5 Å, and to H within 2.45, 2.2 and 2.25, and H to O within 1.3. An initial-state shift can have the wrong sign beside a defect: in our first 450 or so defects, r²SCAN's hole added 0.4 to 1.0 eV at a hydroxyl, and took 0.3 to 1.0 eV from a metal with trapped electrons, 0.2 ± 0.1 from a hydride's metal and 0.1 ± 0.2 from an O beside a vacancy. Beside a charged defect that was alone, with no free carriers, the shifts would be roughly 0.2 eV higher for each positive charge and lower for each negative one, which can be 100% of them, and that isn't added. The few drawn atoms leave the zero of the shifts with a hole unsure by about 0.04 eV, or 8% of a shift of 0.5 eV. In five defects' cells, a cutoff of 600 eV or four k-points moved r²SCAN's shifts by at most 0.01 eV, or 2% of their mean size. Between gases, such shifts were within about 5% of those of PySCF with all electrons, though each metal had only two or three gases. No larger cell was tried, and no second code has repeated a film. Against hydroxyls' measured O 1s shifts in eight crystalline hydroxides and oxyhydroxides, r²SCAN's were 14% (0.16 eV) off on average, mostly too small, which passes our bar of 25%. LAK's and HSE06's were 12% off. In amorphous InGaZnO₄, ZnGa₂O₄ and ZnAl₂O₄, seven separations of O 1s from a metal's line, less the same in that metal's own oxide, were 92% (0.23 eV) off in r²SCAN, which misses that bar, though the sources themselves scatter by 0.1 to 0.3 eV. The shifts of metal–metal bonds in GaSe and InSe had the right sign and were 33% too small, but are too few for a test. No shift at a vacancy or a hydride was checked."], "members": [{"member": "cell 1, site 134, In 12 (4 O and 1 H)", "note": "Its form leaves a lasting rearrangement of the film. Its form is of a sort that usually isn't the lowest at this charge.", "r²SCAN": -0.16, "LAK": -0.2, "HSE06": -0.14}, {"member": "cell 1, site 177, In 4 (4 O and 1 H)", "note": "Its form leaves a lasting rearrangement of the film. Its form is of a sort that usually isn't the lowest at this charge.", "r²SCAN": 0.46, "LAK": 0.43, "HSE06": 0.51}, {"member": "cell 2, site 101, In 35 (5 O and 1 H)", "note": "Its form is of a sort that usually isn't the lowest at this charge.", "r²SCAN": -0.36, "LAK": -0.38, "HSE06": -0.38}, {"member": "cell 2, site 104, In 37 (5 O and 1 H)", "note": "Its form is of a sort that usually isn't the lowest at this charge.", "r²SCAN": -0.68, "LAK": -0.7, "HSE06": -0.72}, {"member": "cell 2, site 110, In 43 (5 O and 1 H)", "note": "Its form is of a sort that usually isn't the lowest at this charge.", "r²SCAN": -0.06, "LAK": -0.04, "HSE06": -0.09}, {"member": "cell 2, site 149, In 32 (6 O and 1 H)", "note": "Its form leaves a lasting rearrangement of the film. Its form is of a sort that usually isn't the lowest at this charge.", "r²SCAN": 0.16, "LAK": 0.2, "HSE06": 0.13}, {"member": "cell 3, site 110, In 30 (5 O and 1 H)", "note": "Its form is of a sort that usually isn't the lowest at this charge.", "r²SCAN": -0.26, "LAK": -0.27, "HSE06": -0.26}, {"member": "cell 3, site 124, In 34 (5 O and 1 H)", "note": "Its form is of a sort that usually isn't the lowest at this charge.", "r²SCAN": -0.04, "LAK": -0.04, "HSE06": -0.03}, {"member": "cell 3, site 146, In 0 (5 O and 1 H)", "note": "Its form leaves a lasting rearrangement of the film. Its form is of a sort that usually isn't the lowest at this charge.", "r²SCAN": -0.29, "LAK": -0.28, "HSE06": -0.29}, {"member": "cell 3, site 81, In 7 (4 O and 1 H)", "note": "Its form is of a sort that usually isn't the lowest at this charge.", "r²SCAN": -0.03, "LAK": -0.02, "HSE06": -0.03}, {"member": "cell 4, site 80, In 23 (4 O and 1 H)", "note": "Its form is of a sort that usually isn't the lowest at this charge.", "r²SCAN": -0.59, "LAK": -0.61, "HSE06": -0.62}, {"member": "cell 5, site 123, In 20 (6 O and 1 H)", "note": "Its form leaves a lasting rearrangement of the film. Its form is of a sort that usually isn't the lowest at this charge.", "r²SCAN": -0.17, "LAK": -0.15, "HSE06": -0.19}, {"member": "cell 5, site 131, In 43 (5 O and 1 H)", "note": "Its form leaves a lasting rearrangement of the film. Its form is of a sort that usually isn't the lowest at this charge.", "r²SCAN": -0.17, "LAK": -0.18, "HSE06": -0.2}, {"member": "cell 5, site 160, In 26 (5 O and 1 H)", "note": "Its form is of a sort that usually isn't the lowest at this charge.", "r²SCAN": -0.48, "LAK": -0.49, "HSE06": -0.51}, {"member": "cell 6, site 120, In 20 (5 O and 1 H)", "note": "Its form leaves a lasting rearrangement of the film. Its form is of a sort that usually isn't the lowest at this charge.", "r²SCAN": -0.23, "LAK": -0.25, "HSE06": -0.24}, {"member": "cell 6, site 137, In 47 (5 O and 1 H)", "note": "Its form is of a sort that usually isn't the lowest at this charge.", "r²SCAN": 0.1, "LAK": 0.13, "HSE06": 0.09}, {"member": "cell 7, site 137, In 11 (6 O and 1 H)", "note": "Its form leaves a lasting rearrangement of the film. Its form is of a sort that usually isn't the lowest at this charge.", "r²SCAN": 0.06, "LAK": 0.09, "HSE06": 0.02}, {"member": "cell 7, site 161, In 26 (5 O and 1 H)", "note": "Its form leaves a lasting rearrangement of the film. Its form is of a sort that usually isn't the lowest at this charge.", "r²SCAN": -0.23, "LAK": -0.24, "HSE06": -0.25}, {"member": "cell 8, site 142, In 20 (5 O and 1 H)", "note": "Its form leaves a lasting rearrangement of the film. Its form is of a sort that usually isn't the lowest at this charge.", "r²SCAN": 0.15, "LAK": 0.14, "HSE06": 0.1}, {"member": "cell 8, site 146, In 36 (5 O and 1 H)", "note": "Its form is of a sort that usually isn't the lowest at this charge.", "r²SCAN": -0.34, "LAK": -0.37, "HSE06": -0.4}, {"member": "cell 8, site 176, In 19 (5 O and 1 H)", "note": "Its form is of a sort that usually isn't the lowest at this charge.", "r²SCAN": 0.02, "LAK": 0.01, "HSE06": -0.02}], "agreement": {"margin": 0.05, "all methods": {"on_each_member's_sign": {"agree": 16, "disagree": 0, "too_close_to_tell": 5}, "on_each_pair's_order": {"agree": 179, "disagree": 0, "too_close_to_tell": 31}}, "LAK against r²SCAN": {"on_each_member's_sign": {"agree": 17, "disagree": 0, "too_close_to_tell": 4}, "on_each_pair's_order": {"agree": 186, "disagree": 0, "too_close_to_tell": 24}, "mean_difference": -0.00381, "mean_absolute_difference_as_percent_of_the_mean_size": 7.9, "mean_absolute_difference_in_changes_between_members_as_percent_of_their_mean_size": 8.2}, "HSE06 against r²SCAN": {"on_each_member's_sign": {"agree": 17, "disagree": 0, "too_close_to_tell": 4}, "on_each_pair's_order": {"agree": 183, "disagree": 0, "too_close_to_tell": 27}, "mean_difference": -0.0181, "mean_absolute_difference_as_percent_of_the_mean_size": 10.7, "mean_absolute_difference_in_changes_between_members_as_percent_of_their_mean_size": 9.2}}}, {"quantity": "the In 3d shift of a metal with a share of the trapped electrons at charge −1 (with two electrons trapped on metals), with the hole, in eV", "methods_and_checks": ["Plane-wave PAW DFT in VASP 6.6.1, with the potentials In_d, Ga_d_GW, Zn, O and H, at 450 eV, in a periodic amorphous cell of about 72 metal atoms, made self-consistent at the one k-point (¼, ¼, ¼). Each run begins with a rough one in PBEsol, which in a charged cell gives a BRMIX warning, as it starts from neutral atoms. Every run is a single point at a structure that r²SCAN relaxed in our DFT code, in a cell that a learned potential had quenched. A defect's structure is a minimum from a search about one site. It needn't be the lowest there, nor its charge the stable one. The cell has one defect for about 100 O, and a uniform background cancels any charge. Its O are matched to the perfect film's by the least movement, which also names any vacant site, and a distance from the defect is from the nearest of that site and its H. r²SCAN and LAK are meta-GGAs, and HSE06 is a screened hybrid. A shift is a core electron's binding energy, as XPS sees it, less its element's mean in the perfect cell. An initial-state shift has no hole, and is that of the depth of r²SCAN's 1s level, for the metals too. A shift with the hole comes from the cost in total energy of taking an electron from one atom's O 1s, In 3d, Ga 2p or Zn 2p shell and out of the cell, while the valence electrons relax, without spin, and the atoms and the other core electrons are held. That cost less the 1s level's depth is set against its mean over eight O, or two atoms of that metal, drawn at random from the perfect cell, and the difference is added to the initial-state shift. A defect's cell is aligned with the perfect one on the levels of the half of the atoms that lie furthest from the defect. The atoms described are any hydroxyl's O, the nearest metal to any H on metal and, where electrons are trapped, the nearby metal or pair of metals whose spheres gain most s electrons in r²SCAN. Beside an H, those must also match the metals that hold the electrons in our DFT code. If that leaves no O or no metal, the most changed one is added, which is that within 4 Å whose 1s level the defect moves most, up or down. In, Ga and Zn count as bonded to O within 2.65, 2.35 and 2.5 Å, and to H within 2.45, 2.2 and 2.25, and H to O within 1.3. An initial-state shift can have the wrong sign beside a defect: in our first 450 or so defects, r²SCAN's hole added 0.4 to 1.0 eV at a hydroxyl, and took 0.3 to 1.0 eV from a metal with trapped electrons, 0.2 ± 0.1 from a hydride's metal and 0.1 ± 0.2 from an O beside a vacancy. Beside a charged defect that was alone, with no free carriers, the shifts would be roughly 0.2 eV higher for each positive charge and lower for each negative one, which can be 100% of them, and that isn't added. The few drawn atoms leave the zero of the shifts with a hole unsure by about 0.04 eV, or 8% of a shift of 0.5 eV. In five defects' cells, a cutoff of 600 eV or four k-points moved r²SCAN's shifts by at most 0.01 eV, or 2% of their mean size. Between gases, such shifts were within about 5% of those of PySCF with all electrons, though each metal had only two or three gases. No larger cell was tried, and no second code has repeated a film. Against hydroxyls' measured O 1s shifts in eight crystalline hydroxides and oxyhydroxides, r²SCAN's were 14% (0.16 eV) off on average, mostly too small, which passes our bar of 25%. LAK's and HSE06's were 12% off. In amorphous InGaZnO₄, ZnGa₂O₄ and ZnAl₂O₄, seven separations of O 1s from a metal's line, less the same in that metal's own oxide, were 92% (0.23 eV) off in r²SCAN, which misses that bar, though the sources themselves scatter by 0.1 to 0.3 eV. The shifts of metal–metal bonds in GaSe and InSe had the right sign and were 33% too small, but are too few for a test. No shift at a vacancy or a hydride was checked."], "members": [{"member": "cell 1, site 134, In 12 (4 O)", "note": "Its form is of a sort that in HSE06 is almost never as stable as charge +1, except in Ga-rich films with no In. Its form relaxes to another structure in HSE06.", "r²SCAN": -0.09, "LAK": -0.15, "HSE06": -0.1}, {"member": "cell 1, site 134, In 4 (4 O)", "note": "Its form is of a sort that in HSE06 is almost never as stable as charge +1, except in Ga-rich films with no In. Its form relaxes to another structure in HSE06.", "r²SCAN": -0.18, "LAK": -0.19, "HSE06": -0.2}, {"member": "cell 1, site 159, In 29 (4 O)", "note": "Its form is shallow in r²SCAN, and may ionise in a larger cell. Its form is of a sort that in HSE06 is almost never as stable as charge +1, except in Ga-rich films with no In.", "r²SCAN": -0.51, "LAK": -0.61, "HSE06": -0.62}, {"member": "cell 1, site 177, In 4 (3 O)", "note": "Its form is of a sort that in HSE06 is almost never as stable as charge +1, except in Ga-rich films with no In.", "r²SCAN": -0.17, "LAK": -0.17, "HSE06": -0.18}, {"member": "cell 2, site 101, In 19 (5 O)", "note": "Its form is shallow in r²SCAN, and may ionise in a larger cell. Its form lies over another that a wider search found at its site. Its form is of a sort that in HSE06 is almost never as stable as charge +1, except in Ga-rich films with no In. Its form relaxes to another structure in HSE06.", "r²SCAN": -0.74, "LAK": -0.78, "HSE06": -0.85}, {"member": "cell 2, site 104, In 19 (4 O)", "note": "Its form is of a sort that in HSE06 is almost never as stable as charge +1, except in Ga-rich films with no In.", "r²SCAN": -0.35, "LAK": -0.36, "HSE06": -0.38}, {"member": "cell 2, site 104, In 6 (4 O)", "note": "Its form is of a sort that in HSE06 is almost never as stable as charge +1, except in Ga-rich films with no In.", "r²SCAN": -0.55, "LAK": -0.63, "HSE06": -0.58}, {"member": "cell 2, site 110, In 24 (6 O)", "note": "Its form is shallow in r²SCAN, and may ionise in a larger cell. Its form leaves a lasting rearrangement of the film. Its form lies over another that a wider search found at its site. Its form is of a sort that in HSE06 is almost never as stable as charge +1, except in Ga-rich films with no In.", "r²SCAN": -0.58, "LAK": -0.62, "HSE06": -0.73}, {"member": "cell 2, site 110, In 43 (3 O)", "note": "Its form is shallow in r²SCAN, and may ionise in a larger cell. Its form leaves a lasting rearrangement of the film. Its form lies over another that a wider search found at its site. Its form is of a sort that in HSE06 is almost never as stable as charge +1, except in Ga-rich films with no In.", "r²SCAN": -0.97, "LAK": -1.04, "HSE06": -1.1}, {"member": "cell 2, site 149, In 34 (4 O)", "note": "Its form is of a sort that in HSE06 is almost never as stable as charge +1, except in Ga-rich films with no In.", "r²SCAN": -0.34, "LAK": -0.35, "HSE06": -0.39}, {"member": "cell 2, site 149, In 42 (5 O)", "note": "Its form is of a sort that in HSE06 is almost never as stable as charge +1, except in Ga-rich films with no In.", "r²SCAN": -0.2, "LAK": -0.19, "HSE06": -0.26}, {"member": "cell 3, site 110, In 30 (4 O)", "note": "Its form is shallow in r²SCAN, and may ionise in a larger cell. Its form lies over another that a wider search found at its site. Its form is of a sort that in HSE06 is almost never as stable as charge +1, except in Ga-rich films with no In. Its form relaxes to another structure in HSE06.", "r²SCAN": -0.58, "LAK": -0.59, "HSE06": -0.63}, {"member": "cell 3, site 124, In 26 (5 O)", "note": "Its form is shallow in r²SCAN, and may ionise in a larger cell. Its form leaves a lasting rearrangement of the film. Its form is of a sort that in HSE06 is almost never as stable as charge +1, except in Ga-rich films with no In.", "r²SCAN": -0.17, "LAK": -0.19, "HSE06": -0.2}, {"member": "cell 3, site 124, In 40 (4 O)", "note": "Its form is shallow in r²SCAN, and may ionise in a larger cell. Its form leaves a lasting rearrangement of the film. Its form is of a sort that in HSE06 is almost never as stable as charge +1, except in Ga-rich films with no In.", "r²SCAN": -0.55, "LAK": -0.51, "HSE06": -0.6}, {"member": "cell 3, site 146, In 0 (4 O)", "note": "Its form is shallow in r²SCAN, and may ionise in a larger cell. Its form is of a sort that in HSE06 is almost never as stable as charge +1, except in Ga-rich films with no In.", "r²SCAN": -1.06, "LAK": -1.11, "HSE06": -1.29}, {"member": "cell 3, site 81, In 41 (4 O)", "note": "Its form leaves a lasting rearrangement of the film. Its form is of a sort that in HSE06 is almost never as stable as charge +1, except in Ga-rich films with no In.", "r²SCAN": -0.39, "LAK": -0.4, "HSE06": -0.42}, {"member": "cell 3, site 81, In 7 (4 O)", "note": "Its form leaves a lasting rearrangement of the film. Its form is of a sort that in HSE06 is almost never as stable as charge +1, except in Ga-rich films with no In.", "r²SCAN": -0.1, "LAK": -0.1, "HSE06": -0.11}, {"member": "cell 4, site 168, In 36 (5 O)", "note": "Its form is shallow in r²SCAN, and may ionise in a larger cell. Its form leaves a lasting rearrangement of the film. Its form is of a sort that in HSE06 is almost never as stable as charge +1, except in Ga-rich films with no In.", "r²SCAN": -0.59, "LAK": -0.58, "HSE06": -0.66}, {"member": "cell 4, site 80, In 18 (3 O)", "note": "Its form is shallow in r²SCAN, and may ionise in a larger cell. Its form is of a sort that in HSE06 is almost never as stable as charge +1, except in Ga-rich films with no In. Its form relaxes to another structure in HSE06.", "r²SCAN": -1.19, "LAK": -1.21, "HSE06": -1.34}, {"member": "cell 4, site 85, In 18 (4 O)", "note": "Its form is shallow in r²SCAN, and may ionise in a larger cell. Its form is of a sort that in HSE06 is almost never as stable as charge +1, except in Ga-rich films with no In.", "r²SCAN": -0.59, "LAK": -0.58, "HSE06": -0.62}, {"member": "cell 4, site 85, In 19 (5 O)", "note": "Its form is shallow in r²SCAN, and may ionise in a larger cell. Its form is of a sort that in HSE06 is almost never as stable as charge +1, except in Ga-rich films with no In.", "r²SCAN": -0.39, "LAK": -0.42, "HSE06": -0.44}, {"member": "cell 4, site 86, In 18 (4 O)", "note": "Its form is of a sort that in HSE06 is almost never as stable as charge +1, except in Ga-rich films with no In.", "r²SCAN": -0.51, "LAK": -0.5, "HSE06": -0.52}, {"member": "cell 4, site 86, In 45 (4 O)", "note": "Its form is of a sort that in HSE06 is almost never as stable as charge +1, except in Ga-rich films with no In.", "r²SCAN": -0.31, "LAK": -0.35, "HSE06": -0.32}, {"member": "cell 5, site 123, In 3 (5 O)", "note": "Its form is shallow in r²SCAN, and may ionise in a larger cell. Its form leaves a lasting rearrangement of the film. Its form is of a sort that in HSE06 is almost never as stable as charge +1, except in Ga-rich films with no In.", "r²SCAN": -0.54, "LAK": -0.59, "HSE06": -0.61}, {"member": "cell 5, site 123, In 37 (4 O)", "note": "Its form is shallow in r²SCAN, and may ionise in a larger cell. Its form leaves a lasting rearrangement of the film. Its form is of a sort that in HSE06 is almost never as stable as charge +1, except in Ga-rich films with no In.", "r²SCAN": -0.58, "LAK": -0.6, "HSE06": -0.66}, {"member": "cell 5, site 131, In 2 (5 O)", "note": "Its form leaves a lasting rearrangement of the film. Its form is of a sort that in HSE06 is almost never as stable as charge +1, except in Ga-rich films with no In.", "r²SCAN": -0.29, "LAK": -0.29, "HSE06": -0.36}, {"member": "cell 5, site 131, In 43 (5 O)", "note": "Its form leaves a lasting rearrangement of the film. Its form is of a sort that in HSE06 is almost never as stable as charge +1, except in Ga-rich films with no In.", "r²SCAN": -0.18, "LAK": -0.18, "HSE06": -0.22}, {"member": "cell 5, site 160, In 12 (3 O)", "note": "Its form is shallow in r²SCAN, and may ionise in a larger cell. Its form is of a sort that in HSE06 is almost never as stable as charge +1, except in Ga-rich films with no In.", "r²SCAN": -0.25, "LAK": -0.21, "HSE06": -0.28}, {"member": "cell 5, site 170, In 9 (4 O)", "note": "Its form is shallow in r²SCAN, and may ionise in a larger cell. Its form leaves a lasting rearrangement of the film. Its form is of a sort that in HSE06 is almost never as stable as charge +1, except in Ga-rich films with no In.", "r²SCAN": -0.09, "LAK": -0.05, "HSE06": -0.13}, {"member": "cell 6, site 115, In 20 (4 O)", "note": "Its form is shallow in r²SCAN, and may ionise in a larger cell. Its form is of a sort that in HSE06 is almost never as stable as charge +1, except in Ga-rich films with no In.", "r²SCAN": -0.68, "LAK": -0.72, "HSE06": -0.76}, {"member": "cell 6, site 115, In 44 (5 O)", "note": "Its form is shallow in r²SCAN, and may ionise in a larger cell. Its form is of a sort that in HSE06 is almost never as stable as charge +1, except in Ga-rich films with no In.", "r²SCAN": -0.34, "LAK": -0.37, "HSE06": -0.42}, {"member": "cell 6, site 120, In 22 (4 O)", "note": "Its form leaves a lasting rearrangement of the film. Its form lies over another that a wider search found at its site. Its form is of a sort that in HSE06 is almost never as stable as charge +1, except in Ga-rich films with no In.", "r²SCAN": -0.38, "LAK": -0.35, "HSE06": -0.43}, {"member": "cell 6, site 120, from a search of the whole cell, In 20 (3 O)", "note": "Its form leaves a lasting rearrangement of the film. Its form is of a sort that in HSE06 is almost never as stable as charge +1, except in Ga-rich films with no In.", "r²SCAN": -0.47, "LAK": -0.49, "HSE06": -0.51}, {"member": "cell 6, site 120, from a search of the whole cell, In 44 (4 O)", "note": "Its form leaves a lasting rearrangement of the film. Its form is of a sort that in HSE06 is almost never as stable as charge +1, except in Ga-rich films with no In.", "r²SCAN": -0.16, "LAK": -0.19, "HSE06": -0.19}, {"member": "cell 6, site 137, In 29 (4 O)", "note": "Its form leaves a lasting rearrangement of the film. Its form lies over another that a wider search found at its site. Its form is of a sort that in HSE06 is almost never as stable as charge +1, except in Ga-rich films with no In.", "r²SCAN": 0.11, "LAK": 0.11, "HSE06": 0.1}, {"member": "cell 6, site 78, In 24 (4 O)", "note": "Its form leaves a lasting rearrangement of the film. Its form is of a sort that in HSE06 is almost never as stable as charge +1, except in Ga-rich films with no In.", "r²SCAN": -0.44, "LAK": -0.48, "HSE06": -0.51}, {"member": "cell 7, site 137, In 20 (4 O)", "note": "Its form is of a sort that in HSE06 is almost never as stable as charge +1, except in Ga-rich films with no In.", "r²SCAN": -0.44, "LAK": -0.46, "HSE06": -0.51}, {"member": "cell 7, site 147, In 15 (4 O)", "note": "Its form is shallow in r²SCAN, and may ionise in a larger cell. Its form is of a sort that in HSE06 is almost never as stable as charge +1, except in Ga-rich films with no In.", "r²SCAN": -0.47, "LAK": -0.5, "HSE06": -0.52}, {"member": "cell 7, site 147, In 42 (5 O)", "note": "Its form is shallow in r²SCAN, and may ionise in a larger cell. Its form is of a sort that in HSE06 is almost never as stable as charge +1, except in Ga-rich films with no In.", "r²SCAN": -0.51, "LAK": -0.53, "HSE06": -0.57}, {"member": "cell 7, site 161, In 3 (4 O)", "note": "Its form is of a sort that in HSE06 is almost never as stable as charge +1, except in Ga-rich films with no In.", "r²SCAN": -0.38, "LAK": -0.41, "HSE06": -0.43}, {"member": "cell 7, site 161, In 9 (3 O)", "note": "Its form is of a sort that in HSE06 is almost never as stable as charge +1, except in Ga-rich films with no In.", "r²SCAN": -0.55, "LAK": -0.6, "HSE06": -0.58}, {"member": "cell 7, site 164, In 16 (4 O)", "note": "Its form leaves a lasting rearrangement of the film. Its form is of a sort that in HSE06 is almost never as stable as charge +1, except in Ga-rich films with no In.", "r²SCAN": -0.15, "LAK": -0.18, "HSE06": -0.17}, {"member": "cell 7, site 164, In 5 (4 O)", "note": "Its form leaves a lasting rearrangement of the film. Its form is of a sort that in HSE06 is almost never as stable as charge +1, except in Ga-rich films with no In.", "r²SCAN": -0.52, "LAK": -0.56, "HSE06": -0.57}, {"member": "cell 8, site 142, In 1 (4 O)", "note": "Its form is shallow in r²SCAN, and may ionise in a larger cell. Its form leaves a lasting rearrangement of the film. Its form is of a sort that in HSE06 is almost never as stable as charge +1, except in Ga-rich films with no In.", "r²SCAN": -0.85, "LAK": -0.89, "HSE06": -0.99}, {"member": "cell 8, site 146, In 45 (3 O)", "note": "Its form is shallow in r²SCAN, and may ionise in a larger cell. Its form is of a sort that in HSE06 is almost never as stable as charge +1, except in Ga-rich films with no In.", "r²SCAN": -0.71, "LAK": -0.72, "HSE06": -0.84}, {"member": "cell 8, site 176, In 7 (3 O)", "note": "Its form leaves a lasting rearrangement of the film. Its form lies over another that a wider search found at its site. Its form is of a sort that in HSE06 is almost never as stable as charge +1, except in Ga-rich films with no In.", "r²SCAN": 0.03, "LAK": -0.02, "HSE06": -0.01}, {"member": "cell 8, site 99, In 2 (5 O)", "note": "Its form is of a sort that in HSE06 is almost never as stable as charge +1, except in Ga-rich films with no In.", "r²SCAN": -0.32, "LAK": -0.35, "HSE06": -0.4}, {"member": "cell 8, site 99, In 27 (5 O)", "note": "Its form is of a sort that in HSE06 is almost never as stable as charge +1, except in Ga-rich films with no In.", "r²SCAN": -0.16, "LAK": -0.19, "HSE06": -0.24}], "agreement": {"margin": 0.05, "all methods": {"on_each_member's_sign": {"agree": 46, "disagree": 0, "too_close_to_tell": 2}, "on_each_pair's_order": {"agree": 937, "disagree": 0, "too_close_to_tell": 191}}, "LAK against r²SCAN": {"on_each_member's_sign": {"agree": 46, "disagree": 0, "too_close_to_tell": 2}, "on_each_pair's_order": {"agree": 945, "disagree": 0, "too_close_to_tell": 183}, "mean_difference": -0.0212, "mean_absolute_difference_as_percent_of_the_mean_size": 6.8, "mean_absolute_difference_in_changes_between_members_as_percent_of_their_mean_size": 11.0}, "HSE06 against r²SCAN": {"on_each_member's_sign": {"agree": 47, "disagree": 0, "too_close_to_tell": 1}, "on_each_pair's_order": {"agree": 965, "disagree": 0, "too_close_to_tell": 163}, "mean_difference": -0.0608, "mean_absolute_difference_as_percent_of_the_mean_size": 14.1, "mean_absolute_difference_in_changes_between_members_as_percent_of_their_mean_size": 15.9}}}, {"quantity": "the In 3d shift of the most changed metal within 4 Å at charge +1, with the hole, in eV", "methods_and_checks": ["Plane-wave PAW DFT in VASP 6.6.1, with the potentials In_d, Ga_d_GW, Zn, O and H, at 450 eV, in a periodic amorphous cell of about 72 metal atoms, made self-consistent at the one k-point (¼, ¼, ¼). Each run begins with a rough one in PBEsol, which in a charged cell gives a BRMIX warning, as it starts from neutral atoms. Every run is a single point at a structure that r²SCAN relaxed in our DFT code, in a cell that a learned potential had quenched. A defect's structure is a minimum from a search about one site. It needn't be the lowest there, nor its charge the stable one. The cell has one defect for about 100 O, and a uniform background cancels any charge. Its O are matched to the perfect film's by the least movement, which also names any vacant site, and a distance from the defect is from the nearest of that site and its H. r²SCAN and LAK are meta-GGAs, and HSE06 is a screened hybrid. A shift is a core electron's binding energy, as XPS sees it, less its element's mean in the perfect cell. An initial-state shift has no hole, and is that of the depth of r²SCAN's 1s level, for the metals too. A shift with the hole comes from the cost in total energy of taking an electron from one atom's O 1s, In 3d, Ga 2p or Zn 2p shell and out of the cell, while the valence electrons relax, without spin, and the atoms and the other core electrons are held. That cost less the 1s level's depth is set against its mean over eight O, or two atoms of that metal, drawn at random from the perfect cell, and the difference is added to the initial-state shift. A defect's cell is aligned with the perfect one on the levels of the half of the atoms that lie furthest from the defect. The atoms described are any hydroxyl's O, the nearest metal to any H on metal and, where electrons are trapped, the nearby metal or pair of metals whose spheres gain most s electrons in r²SCAN. Beside an H, those must also match the metals that hold the electrons in our DFT code. If that leaves no O or no metal, the most changed one is added, which is that within 4 Å whose 1s level the defect moves most, up or down. In, Ga and Zn count as bonded to O within 2.65, 2.35 and 2.5 Å, and to H within 2.45, 2.2 and 2.25, and H to O within 1.3. An initial-state shift can have the wrong sign beside a defect: in our first 450 or so defects, r²SCAN's hole added 0.4 to 1.0 eV at a hydroxyl, and took 0.3 to 1.0 eV from a metal with trapped electrons, 0.2 ± 0.1 from a hydride's metal and 0.1 ± 0.2 from an O beside a vacancy. Beside a charged defect that was alone, with no free carriers, the shifts would be roughly 0.2 eV higher for each positive charge and lower for each negative one, which can be 100% of them, and that isn't added. The few drawn atoms leave the zero of the shifts with a hole unsure by about 0.04 eV, or 8% of a shift of 0.5 eV. In five defects' cells, a cutoff of 600 eV or four k-points moved r²SCAN's shifts by at most 0.01 eV, or 2% of their mean size. Between gases, such shifts were within about 5% of those of PySCF with all electrons, though each metal had only two or three gases. No larger cell was tried, and no second code has repeated a film. Against hydroxyls' measured O 1s shifts in eight crystalline hydroxides and oxyhydroxides, r²SCAN's were 14% (0.16 eV) off on average, mostly too small, which passes our bar of 25%. LAK's and HSE06's were 12% off. In amorphous InGaZnO₄, ZnGa₂O₄ and ZnAl₂O₄, seven separations of O 1s from a metal's line, less the same in that metal's own oxide, were 92% (0.23 eV) off in r²SCAN, which misses that bar, though the sources themselves scatter by 0.1 to 0.3 eV. The shifts of metal–metal bonds in GaSe and InSe had the right sign and were 33% too small, but are too few for a test. No shift at a vacancy or a hydride was checked."], "members": [{"member": "cell 1, site 134, In 44 (6 O)", "note": "Its form leaves a lasting rearrangement of the film. Its form lies over another that a wider search found at its site.", "r²SCAN": 0.24, "LAK": 0.24, "HSE06": 0.27}, {"member": "cell 1, site 159, In 2 (5 O)", "note": "Its form leaves a lasting rearrangement of the film.", "r²SCAN": 0.45, "LAK": 0.44, "HSE06": 0.49}, {"member": "cell 1, site 177, In 34 (6 O)", "r²SCAN": 0.35, "LAK": 0.35, "HSE06": 0.37}, {"member": "cell 2, site 101, In 35 (6 O)", "r²SCAN": -0.21, "LAK": -0.21, "HSE06": -0.22}, {"member": "cell 2, site 110, In 7 (5 O)", "r²SCAN": 0.33, "LAK": 0.34, "HSE06": 0.36}, {"member": "cell 2, site 149, In 24 (6 O)", "r²SCAN": 0.31, "LAK": 0.35, "HSE06": 0.31}, {"member": "cell 3, site 124, In 11 (6 O)", "r²SCAN": -0.01, "LAK": 0.01, "HSE06": 0.01}, {"member": "cell 3, site 81, In 43 (6 O)", "r²SCAN": -0.22, "LAK": -0.2, "HSE06": -0.22}, {"member": "cell 4, site 168, In 20 (6 O)", "r²SCAN": 0.14, "LAK": 0.17, "HSE06": 0.14}, {"member": "cell 4, site 85, In 47 (6 O)", "r²SCAN": 0.28, "LAK": 0.31, "HSE06": 0.3}, {"member": "cell 4, site 86, In 1 (5 O)", "r²SCAN": -0.03, "LAK": -0.03, "HSE06": 0.0}, {"member": "cell 5, site 131, In 25 (5 O)", "r²SCAN": 0.44, "LAK": 0.48, "HSE06": 0.48}, {"member": "cell 6, site 120, In 2 (6 O)", "r²SCAN": 0.34, "LAK": 0.37, "HSE06": 0.35}, {"member": "cell 6, site 137, In 47 (6 O)", "r²SCAN": 0.23, "LAK": 0.25, "HSE06": 0.23}, {"member": "cell 7, site 147, In 10 (6 O)", "r²SCAN": 0.35, "LAK": 0.38, "HSE06": 0.38}, {"member": "cell 8, site 142, In 39 (6 O)", "r²SCAN": 0.26, "LAK": 0.27, "HSE06": 0.22}, {"member": "cell 8, site 146, In 30 (6 O)", "r²SCAN": -0.16, "LAK": -0.19, "HSE06": -0.19}, {"member": "cell 8, site 176, In 23 (6 O)", "r²SCAN": 0.51, "LAK": 0.53, "HSE06": 0.5}, {"member": "cell 8, site 99, In 18 (5 O)", "note": "Its form leaves a lasting rearrangement of the film.", "r²SCAN": -0.21, "LAK": -0.24, "HSE06": -0.26}], "agreement": {"margin": 0.05, "all methods": {"on_each_member's_sign": {"agree": 17, "disagree": 0, "too_close_to_tell": 2}, "on_each_pair's_order": {"agree": 139, "disagree": 0, "too_close_to_tell": 32}}, "LAK against r²SCAN": {"on_each_member's_sign": {"agree": 17, "disagree": 0, "too_close_to_tell": 2}, "on_each_pair's_order": {"agree": 142, "disagree": 0, "too_close_to_tell": 29}, "mean_difference": 0.0121, "mean_absolute_difference_as_percent_of_the_mean_size": 7.3, "mean_absolute_difference_in_changes_between_members_as_percent_of_their_mean_size": 8.5}, "HSE06 against r²SCAN": {"on_each_member's_sign": {"agree": 17, "disagree": 0, "too_close_to_tell": 2}, "on_each_pair's_order": {"agree": 140, "disagree": 0, "too_close_to_tell": 31}, "mean_difference": 0.00684, "mean_absolute_difference_as_percent_of_the_mean_size": 8.1, "mean_absolute_difference_in_changes_between_members_as_percent_of_their_mean_size": 10.8}}}]}